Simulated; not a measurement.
{"series": "Quadrupole couplings: single H atoms in oxygen vacancies in amorphous In–Ga–Zn oxide (In:Ga:Zn = 1:3:2)", "what_changes": "the site", "about": "These values are gathered from the members' own records, and the series may have further members that aren't given here. A pair of members is compared in the methods that have both. The methods disagree on it if two put it in opposite orders, each by more than any stated margin, and it's otherwise too close to tell if one is within that margin. Signs are counted likewise. A percentage is null where the mean size is within the margin. Agreement between methods doesn't show that they're right.", "quantities": [{"quantity": "the size of ⁷¹Ga's C_Q at a metal with a share of the trapped electrons at charge −1 (with two electrons trapped on metals), in MHz", "methods_and_checks": ["Plane-wave PAW DFT in VASP 6.6.1, with the potentials In_d, Ga_d_GW, Zn, O and H, at 450 eV, in a periodic amorphous cell of about 72 metal atoms, made self-consistent at the one k-point (¼, ¼, ¼). Each run begins with a rough one in PBEsol, which in a charged cell gives a BRMIX warning, as it starts from neutral atoms. Every run is a single point at a structure that r²SCAN relaxed in our DFT code, in a cell that a learned potential had quenched. A defect's structure is a minimum from a search about one site. It needn't be the lowest there, nor its charge the stable one. The cell has one defect for about 100 O, and a uniform background cancels any charge. Its O are matched to the perfect film's by the least movement, which also names any vacant site, and a distance from the defect is from the nearest of that site and its H. r²SCAN and LAK are meta-GGAs, and HSE06 is a screened hybrid. A quadrupole coupling, as NMR sees it, is C_Q = eQV_zz/h, where V_zz is the largest principal value in size of the electric field gradient at the nucleus, with the atoms at rest and no spin. η is that tensor's asymmetry, from 0 to 1, and near 1 the sign of C_Q means little. Q is 2.85783 for ²H, −25.58 for ¹⁷O, 772 for ¹¹⁵In, 107 for ⁷¹Ga and 122 for ⁶⁷Zn, in mb (Pyykkö, Mol. Phys. 116, 1328, 2018), the last good to 8%. The cores are frozen, so their polarisation is left out. The atoms described are any H, any hydroxyl's O, the nearest metal to any H on metal and, where electrons are trapped, the nearby metal or pair of metals whose spheres gain most s electrons in r²SCAN. Beside an H, those must also match the metals that hold the electrons in our DFT code. If that leaves no O or no metal, the most changed one is added, which is that within 4 Å whose 1s level the defect moves most, up or down. In, Ga and Zn count as bonded to O within 2.65, 2.35 and 2.5 Å, and to H within 2.45, 2.2 and 2.25, and H to O within 1.3. Against PySCF's r²SCAN with all electrons in 11 small molecules, the gradients at In, Ga and Zn were on average 10 to 12% too small with the usual potentials, and 2 to 4% with semicore ones, which free the next s and p shells. With either they were about 4% too small at O, and 3% too large at H. In four cells of amorphous InGaZnO₄, semicore potentials raised In's by 10%, Ga's by 9% and Zn's by 4%. No value here is corrected for that. In five defects' cells with the usual potentials, a cutoff of 600 eV or four k-points moved an element's in r²SCAN by under 1% on average. No larger cell was tried, and no second code has repeated a film. Against seven measured couplings of Zn, Ga and O in crystalline oxides and hydroxides, r²SCAN's median miss was 20%, which misses our bar of 15%, LAK's 20% and HSE06's 18%. r²SCAN's were 20 to 26% too small at three Ga, 43% at the one Zn, and up to 17% too large at three O. With semicore potentials, which we tried afterwards, its median miss was 18%. We found none at In or H, or in a film."], "members": [{"member": "cell 1, site 116, Ga 15 (3 O)", "note": "Its form leaves a lasting rearrangement of the film. Its form is of a sort that in HSE06 is almost never as stable as charge +1, except in Ga-rich films with no In.", "r²SCAN": 31.5, "LAK": 33.0, "HSE06": 32.4}, {"member": "cell 1, site 145, Ga 39 (3 O)", "note": "Its form lies over another that a wider search found at its site. Its form is of a sort that in HSE06 is almost never as stable as charge +1, except in Ga-rich films with no In.", "r²SCAN": 15.0, "LAK": 16.0, "HSE06": 15.9}, {"member": "cell 1, site 87, Ga 29 (3 O)", "note": "Its form lies over another that a wider search found at its site. Its form is of a sort that in HSE06 is almost never as stable as charge +1, except in Ga-rich films with no In.", "r²SCAN": 13.0, "LAK": 13.9, "HSE06": 13.4}, {"member": "cell 2, site 142, Ga 22 (3 O)", "note": "Its form is of a sort that in HSE06 is almost never as stable as charge +1, except in Ga-rich films with no In.", "r²SCAN": 26.8, "LAK": 27.6, "HSE06": 27.8}, {"member": "cell 2, site 142, Ga 42 (3 O)", "note": "Its form is of a sort that in HSE06 is almost never as stable as charge +1, except in Ga-rich films with no In.", "r²SCAN": 19.8, "LAK": 21.3, "HSE06": 20.7}, {"member": "cell 2, site 167, Ga 21 (3 O)", "note": "Its form leaves a lasting rearrangement of the film. Its form is of a sort that in HSE06 is almost never as stable as charge +1, except in Ga-rich films with no In.", "r²SCAN": 12.8, "LAK": 13.6, "HSE06": 13.3}, {"member": "cell 2, site 85, Ga 26 (3 O)", "note": "Its form is shallow in r²SCAN, and may ionise in a larger cell. Its form lies over another that a wider search found at its site. Its form is of a sort that in HSE06 is almost never as stable as charge +1, except in Ga-rich films with no In.", "r²SCAN": 21.5, "LAK": 23.1, "HSE06": 22.9}, {"member": "cell 3, site 119, Ga 46 (3 O)", "note": "Its form is of a sort that in HSE06 is almost never as stable as charge +1, except in Ga-rich films with no In. Its form relaxes to another structure in HSE06.", "r²SCAN": 29.0, "LAK": 30.3, "HSE06": 30.0}, {"member": "cell 3, site 142, Ga 34 (3 O)", "note": "Its form is shallow in r²SCAN, and may ionise in a larger cell. Its form lies over another that a wider search found at its site. Its form is of a sort that in HSE06 is almost never as stable as charge +1, except in Ga-rich films with no In.", "r²SCAN": 22.1, "LAK": 23.5, "HSE06": 23.9}, {"member": "cell 3, site 156, Ga 24 (3 O)", "note": "Its form is of a sort that in HSE06 is almost never as stable as charge +1, except in Ga-rich films with no In.", "r²SCAN": 23.6, "LAK": 25.1, "HSE06": 24.7}, {"member": "cell 3, site 156, Ga 32 (3 O)", "note": "Its form is of a sort that in HSE06 is almost never as stable as charge +1, except in Ga-rich films with no In.", "r²SCAN": 24.3, "LAK": 25.6, "HSE06": 25.5}, {"member": "cell 4, site 157, Ga 13 (3 O)", "note": "Its form is of a sort that in HSE06 is almost never as stable as charge +1, except in Ga-rich films with no In.", "r²SCAN": 14.4, "LAK": 15.1, "HSE06": 15.0}, {"member": "cell 5, site 165, Ga 27 (3 O)", "note": "Its form leaves a lasting rearrangement of the film. Its form is of a sort that in HSE06 is almost never as stable as charge +1, except in Ga-rich films with no In.", "r²SCAN": 29.6, "LAK": 30.6, "HSE06": 31.2}, {"member": "cell 5, site 78, Ga 28 (3 O)", "note": "Its form is shallow in r²SCAN, and may ionise in a larger cell. Its form is of a sort that in HSE06 is almost never as stable as charge +1, except in Ga-rich films with no In.", "r²SCAN": 27.5, "LAK": 29.1, "HSE06": 28.4}, {"member": "cell 6, site 134, Ga 16 (3 O)", "note": "Its form is shallow in r²SCAN, and may ionise in a larger cell. Its form is of a sort that in HSE06 is almost never as stable as charge +1, except in Ga-rich films with no In.", "r²SCAN": 43.1, "LAK": 44.7, "HSE06": 44.9}, {"member": "cell 6, site 142, Ga 30 (3 O)", "note": "Its form is of a sort that in HSE06 is almost never as stable as charge +1, except in Ga-rich films with no In.", "r²SCAN": 27.3, "LAK": 28.7, "HSE06": 28.6}, {"member": "cell 7, site 104, Ga 32 (3 O and 1 H)", "note": "Its form lies over another that a wider search found at its site. Its form is of a sort that in HSE06 is almost never as stable as charge +1, except in Ga-rich films with no In.", "r²SCAN": 21.1, "LAK": 22.5, "HSE06": 22.2}, {"member": "cell 7, site 104, Ga 37 (3 O)", "note": "Its form lies over another that a wider search found at its site. Its form is of a sort that in HSE06 is almost never as stable as charge +1, except in Ga-rich films with no In.", "r²SCAN": 24.4, "LAK": 25.7, "HSE06": 25.5}, {"member": "cell 8, site 108, Ga 46 (3 O)", "note": "Its form lies over another that a wider search found at its site. Its form is of a sort that in HSE06 is almost never as stable as charge +1, except in Ga-rich films with no In.", "r²SCAN": 17.2, "LAK": 17.7, "HSE06": 17.9}, {"member": "cell 8, site 108, from a later search, Ga 28 (3 O)", "note": "Its form is of a sort that in HSE06 is almost never as stable as charge +1, except in Ga-rich films with no In.", "r²SCAN": 17.6, "LAK": 18.4, "HSE06": 18.1}, {"member": "cell 8, site 142, Ga 41 (3 O)", "note": "Its form is of a sort that in HSE06 is almost never as stable as charge +1, except in Ga-rich films with no In.", "r²SCAN": 17.6, "LAK": 18.9, "HSE06": 18.4}, {"member": "cell 8, site 142, Ga 42 (3 O)", "note": "Its form is of a sort that in HSE06 is almost never as stable as charge +1, except in Ga-rich films with no In.", "r²SCAN": 21.5, "LAK": 23.0, "HSE06": 22.5}], "agreement": {"margin": 0.2, "all methods": {"on_each_member's_sign": {"agree": 22, "disagree": 0}, "on_each_pair's_order": {"agree": 225, "disagree": 0, "too_close_to_tell": 6}}, "LAK against r²SCAN": {"on_each_member's_sign": {"agree": 22, "disagree": 0}, "on_each_pair's_order": {"agree": 226, "disagree": 0, "too_close_to_tell": 5}, "mean_difference": 1.21, "mean_absolute_difference_as_percent_of_the_mean_size": 5.3, "mean_absolute_difference_in_changes_between_members_as_percent_of_their_mean_size": 4.8}, "HSE06 against r²SCAN": {"on_each_member's_sign": {"agree": 22, "disagree": 0}, "on_each_pair's_order": {"agree": 225, "disagree": 0, "too_close_to_tell": 6}, "mean_difference": 1.02, "mean_absolute_difference_as_percent_of_the_mean_size": 4.5, "mean_absolute_difference_in_changes_between_members_as_percent_of_their_mean_size": 5.5}}}, {"quantity": "the size of ⁷¹Ga's C_Q at the nearest metal to an H on metal at charge −1 (with two electrons trapped on metals), in MHz", "methods_and_checks": ["Plane-wave PAW DFT in VASP 6.6.1, with the potentials In_d, Ga_d_GW, Zn, O and H, at 450 eV, in a periodic amorphous cell of about 72 metal atoms, made self-consistent at the one k-point (¼, ¼, ¼). Each run begins with a rough one in PBEsol, which in a charged cell gives a BRMIX warning, as it starts from neutral atoms. Every run is a single point at a structure that r²SCAN relaxed in our DFT code, in a cell that a learned potential had quenched. A defect's structure is a minimum from a search about one site. It needn't be the lowest there, nor its charge the stable one. The cell has one defect for about 100 O, and a uniform background cancels any charge. Its O are matched to the perfect film's by the least movement, which also names any vacant site, and a distance from the defect is from the nearest of that site and its H. r²SCAN and LAK are meta-GGAs, and HSE06 is a screened hybrid. A quadrupole coupling, as NMR sees it, is C_Q = eQV_zz/h, where V_zz is the largest principal value in size of the electric field gradient at the nucleus, with the atoms at rest and no spin. η is that tensor's asymmetry, from 0 to 1, and near 1 the sign of C_Q means little. Q is 2.85783 for ²H, −25.58 for ¹⁷O, 772 for ¹¹⁵In, 107 for ⁷¹Ga and 122 for ⁶⁷Zn, in mb (Pyykkö, Mol. Phys. 116, 1328, 2018), the last good to 8%. The cores are frozen, so their polarisation is left out. The atoms described are any H, any hydroxyl's O, the nearest metal to any H on metal and, where electrons are trapped, the nearby metal or pair of metals whose spheres gain most s electrons in r²SCAN. Beside an H, those must also match the metals that hold the electrons in our DFT code. If that leaves no O or no metal, the most changed one is added, which is that within 4 Å whose 1s level the defect moves most, up or down. In, Ga and Zn count as bonded to O within 2.65, 2.35 and 2.5 Å, and to H within 2.45, 2.2 and 2.25, and H to O within 1.3. Against PySCF's r²SCAN with all electrons in 11 small molecules, the gradients at In, Ga and Zn were on average 10 to 12% too small with the usual potentials, and 2 to 4% with semicore ones, which free the next s and p shells. With either they were about 4% too small at O, and 3% too large at H. In four cells of amorphous InGaZnO₄, semicore potentials raised In's by 10%, Ga's by 9% and Zn's by 4%. No value here is corrected for that. In five defects' cells with the usual potentials, a cutoff of 600 eV or four k-points moved an element's in r²SCAN by under 1% on average. No larger cell was tried, and no second code has repeated a film. Against seven measured couplings of Zn, Ga and O in crystalline oxides and hydroxides, r²SCAN's median miss was 20%, which misses our bar of 15%, LAK's 20% and HSE06's 18%. r²SCAN's were 20 to 26% too small at three Ga, 43% at the one Zn, and up to 17% too large at three O. With semicore potentials, which we tried afterwards, its median miss was 18%. We found none at In or H, or in a film."], "members": [{"member": "cell 1, site 116, Ga 21 (3 O and 1 H)", "note": "Its form leaves a lasting rearrangement of the film. Its form is of a sort that in HSE06 is almost never as stable as charge +1, except in Ga-rich films with no In.", "r²SCAN": 20.6, "LAK": 20.6, "HSE06": 21.0}, {"member": "cell 2, site 85, Ga 14 (4 O and 1 H)", "note": "Its form is shallow in r²SCAN, and may ionise in a larger cell. Its form lies over another that a wider search found at its site. Its form is of a sort that in HSE06 is almost never as stable as charge +1, except in Ga-rich films with no In.", "r²SCAN": 20.0, "LAK": 20.3, "HSE06": 20.4}, {"member": "cell 3, site 142, Ga 28 (3 O and 1 H)", "note": "Its form is shallow in r²SCAN, and may ionise in a larger cell. Its form lies over another that a wider search found at its site. Its form is of a sort that in HSE06 is almost never as stable as charge +1, except in Ga-rich films with no In.", "r²SCAN": 26.1, "LAK": 26.1, "HSE06": 27.6}, {"member": "cell 3, site 156, Ga 13 (3 O and 1 H)", "note": "Its form is of a sort that in HSE06 is almost never as stable as charge +1, except in Ga-rich films with no In.", "r²SCAN": 29.7, "LAK": 29.5, "HSE06": 30.4}, {"member": "cell 4, site 145, Ga 46 (4 O and 1 H)", "note": "Its form is shallow in r²SCAN, and may ionise in a larger cell. Its form is of a sort that in HSE06 is almost never as stable as charge +1, except in Ga-rich films with no In.", "r²SCAN": 12.5, "LAK": 12.3, "HSE06": 13.2}, {"member": "cell 4, site 157, Ga 34 (3 O and 1 H)", "note": "Its form is of a sort that in HSE06 is almost never as stable as charge +1, except in Ga-rich films with no In.", "r²SCAN": 27.5, "LAK": 27.5, "HSE06": 28.3}, {"member": "cell 5, site 123, Ga 34 (3 O and 1 H)", "note": "Its form leaves a lasting rearrangement of the film. Its form is of a sort that in HSE06 is almost never as stable as charge +1, except in Ga-rich films with no In.", "r²SCAN": 14.6, "LAK": 14.6, "HSE06": 15.5}, {"member": "cell 5, site 165, Ga 44 (3 O and 1 H)", "note": "Its form leaves a lasting rearrangement of the film. Its form is of a sort that in HSE06 is almost never as stable as charge +1, except in Ga-rich films with no In.", "r²SCAN": 28.8, "LAK": 28.5, "HSE06": 29.5}, {"member": "cell 6, site 122, Ga 34 (3 O and 1 H)", "note": "Its form is of a sort that in HSE06 is almost never as stable as charge +1, except in Ga-rich films with no In.", "r²SCAN": 14.5, "LAK": 14.5, "HSE06": 14.9}, {"member": "cell 6, site 134, Ga 15 (3 O and 1 H)", "note": "Its form is shallow in r²SCAN, and may ionise in a larger cell. Its form is of a sort that in HSE06 is almost never as stable as charge +1, except in Ga-rich films with no In.", "r²SCAN": 31.9, "LAK": 31.9, "HSE06": 32.8}, {"member": "cell 7, site 155, Ga 31 (4 O and 1 H)", "note": "Its form is shallow in r²SCAN, and may ionise in a larger cell. Its form leaves a lasting rearrangement of the film. Its form lies over another that a wider search found at its site. Its form is of a sort that in HSE06 is almost never as stable as charge +1, except in Ga-rich films with no In.", "r²SCAN": 8.9, "LAK": 9.1, "HSE06": 9.1}, {"member": "cell 7, site 80, Ga 16 (3 O and 1 H)", "note": "Its form is of a sort that in HSE06 is almost never as stable as charge +1, except in Ga-rich films with no In.", "r²SCAN": 16.2, "LAK": 16.1, "HSE06": 16.4}, {"member": "cell 8, site 108, Ga 28 (4 O and 1 H)", "note": "Its form lies over another that a wider search found at its site. Its form is of a sort that in HSE06 is almost never as stable as charge +1, except in Ga-rich films with no In.", "r²SCAN": 18.8, "LAK": 18.9, "HSE06": 19.3}, {"member": "cell 8, site 142, Ga 16 (3 O and 1 H)", "note": "Its form is of a sort that in HSE06 is almost never as stable as charge +1, except in Ga-rich films with no In.", "r²SCAN": 8.8, "LAK": 8.7, "HSE06": 9.1}, {"member": "cell 8, site 146, Ga 15 (3 O and 1 H)", "note": "Its form is shallow in r²SCAN, and may ionise in a larger cell. Its form lies over another that a wider search found at its site. Its form is of a sort that in HSE06 is almost never as stable as charge +1, except in Ga-rich films with no In.", "r²SCAN": 17.6, "LAK": 17.6, "HSE06": 18.4}], "agreement": {"margin": 0.2, "all methods": {"on_each_member's_sign": {"agree": 15, "disagree": 0}, "on_each_pair's_order": {"agree": 103, "disagree": 0, "too_close_to_tell": 2}}, "LAK against r²SCAN": {"on_each_member's_sign": {"agree": 15, "disagree": 0}, "on_each_pair's_order": {"agree": 103, "disagree": 0, "too_close_to_tell": 2}, "mean_difference": -0.02, "mean_absolute_difference_as_percent_of_the_mean_size": 0.5, "mean_absolute_difference_in_changes_between_members_as_percent_of_their_mean_size": 1.9}, "HSE06 against r²SCAN": {"on_each_member's_sign": {"agree": 15, "disagree": 0}, "on_each_pair's_order": {"agree": 103, "disagree": 0, "too_close_to_tell": 2}, "mean_difference": 0.627, "mean_absolute_difference_as_percent_of_the_mean_size": 3.2, "mean_absolute_difference_in_changes_between_members_as_percent_of_their_mean_size": 4.3}}}, {"quantity": "the size of ⁷¹Ga's C_Q at the nearest metal to an H on metal at charge +1, in MHz", "methods_and_checks": ["Plane-wave PAW DFT in VASP 6.6.1, with the potentials In_d, Ga_d_GW, Zn, O and H, at 450 eV, in a periodic amorphous cell of about 72 metal atoms, made self-consistent at the one k-point (¼, ¼, ¼). Each run begins with a rough one in PBEsol, which in a charged cell gives a BRMIX warning, as it starts from neutral atoms. Every run is a single point at a structure that r²SCAN relaxed in our DFT code, in a cell that a learned potential had quenched. A defect's structure is a minimum from a search about one site. It needn't be the lowest there, nor its charge the stable one. The cell has one defect for about 100 O, and a uniform background cancels any charge. Its O are matched to the perfect film's by the least movement, which also names any vacant site, and a distance from the defect is from the nearest of that site and its H. r²SCAN and LAK are meta-GGAs, and HSE06 is a screened hybrid. A quadrupole coupling, as NMR sees it, is C_Q = eQV_zz/h, where V_zz is the largest principal value in size of the electric field gradient at the nucleus, with the atoms at rest and no spin. η is that tensor's asymmetry, from 0 to 1, and near 1 the sign of C_Q means little. Q is 2.85783 for ²H, −25.58 for ¹⁷O, 772 for ¹¹⁵In, 107 for ⁷¹Ga and 122 for ⁶⁷Zn, in mb (Pyykkö, Mol. Phys. 116, 1328, 2018), the last good to 8%. The cores are frozen, so their polarisation is left out. The atoms described are any H, any hydroxyl's O, the nearest metal to any H on metal and, where electrons are trapped, the nearby metal or pair of metals whose spheres gain most s electrons in r²SCAN. Beside an H, those must also match the metals that hold the electrons in our DFT code. If that leaves no O or no metal, the most changed one is added, which is that within 4 Å whose 1s level the defect moves most, up or down. In, Ga and Zn count as bonded to O within 2.65, 2.35 and 2.5 Å, and to H within 2.45, 2.2 and 2.25, and H to O within 1.3. Against PySCF's r²SCAN with all electrons in 11 small molecules, the gradients at In, Ga and Zn were on average 10 to 12% too small with the usual potentials, and 2 to 4% with semicore ones, which free the next s and p shells. With either they were about 4% too small at O, and 3% too large at H. In four cells of amorphous InGaZnO₄, semicore potentials raised In's by 10%, Ga's by 9% and Zn's by 4%. No value here is corrected for that. In five defects' cells with the usual potentials, a cutoff of 600 eV or four k-points moved an element's in r²SCAN by under 1% on average. No larger cell was tried, and no second code has repeated a film. Against seven measured couplings of Zn, Ga and O in crystalline oxides and hydroxides, r²SCAN's median miss was 20%, which misses our bar of 15%, LAK's 20% and HSE06's 18%. r²SCAN's were 20 to 26% too small at three Ga, 43% at the one Zn, and up to 17% too large at three O. With semicore potentials, which we tried afterwards, its median miss was 18%. We found none at In or H, or in a film."], "members": [{"member": "cell 1, site 116, Ga 21 (3 O and 1 H)", "r²SCAN": 17.9, "LAK": 17.9, "HSE06": 18.3}, {"member": "cell 1, site 145, Ga 39 (3 O and 1 H)", "note": "Its form lies over another that a wider search found at its site.", "r²SCAN": 15.2, "LAK": 15.0, "HSE06": 15.5}, {"member": "cell 2, site 142, Ga 22 (3 O and 1 H)", "r²SCAN": 26.6, "LAK": 26.7, "HSE06": 27.9}, {"member": "cell 2, site 85, Ga 14 (3 O and 1 H)", "r²SCAN": 9.7, "LAK": 9.9, "HSE06": 9.7}, {"member": "cell 3, site 119, Ga 46 (4 O and 1 H)", "r²SCAN": 19.4, "LAK": 19.4, "HSE06": 20.4}, {"member": "cell 3, site 142, Ga 28 (3 O and 1 H)", "note": "Its form lies over another that a wider search found at its site.", "r²SCAN": 17.8, "LAK": 17.7, "HSE06": 18.8}, {"member": "cell 3, site 156, Ga 13 (3 O and 1 H)", "r²SCAN": 20.2, "LAK": 20.3, "HSE06": 21.1}, {"member": "cell 4, site 145, Ga 46 (4 O and 1 H)", "r²SCAN": 7.9, "LAK": 8.0, "HSE06": 8.6}, {"member": "cell 4, site 157, Ga 13 (3 O and 1 H)", "r²SCAN": 22.7, "LAK": 22.6, "HSE06": 23.5}, {"member": "cell 5, site 123, Ga 15 (4 O and 1 H)", "r²SCAN": 25.1, "LAK": 24.9, "HSE06": 25.9}, {"member": "cell 5, site 165, Ga 44 (3 O and 1 H)", "r²SCAN": 17.5, "LAK": 17.5, "HSE06": 18.6}, {"member": "cell 5, site 78, Ga 28 (3 O and 1 H)", "r²SCAN": 17.8, "LAK": 17.7, "HSE06": 18.3}, {"member": "cell 6, site 122, Ga 34 (3 O and 1 H)", "r²SCAN": 13.9, "LAK": 13.8, "HSE06": 14.1}, {"member": "cell 6, site 134, Ga 15 (3 O and 1 H)", "r²SCAN": 12.5, "LAK": 12.6, "HSE06": 13.1}, {"member": "cell 6, site 142, Ga 30 (3 O and 1 H)", "note": "Its form leaves a lasting rearrangement of the film.", "r²SCAN": 22.6, "LAK": 22.5, "HSE06": 23.0}, {"member": "cell 7, site 104, Ga 37 (3 O and 1 H)", "r²SCAN": 15.1, "LAK": 15.1, "HSE06": 15.9}, {"member": "cell 7, site 155, Ga 31 (4 O and 1 H)", "r²SCAN": 20.9, "LAK": 21.3, "HSE06": 21.8}, {"member": "cell 8, site 142, Ga 42 (3 O and 1 H)", "r²SCAN": 13.6, "LAK": 13.5, "HSE06": 14.3}], "agreement": {"margin": 0.2, "all methods": {"on_each_member's_sign": {"agree": 18, "disagree": 0}, "on_each_pair's_order": {"agree": 144, "disagree": 2, "too_close_to_tell": 7}}, "LAK against r²SCAN": {"on_each_member's_sign": {"agree": 18, "disagree": 0}, "on_each_pair's_order": {"agree": 146, "disagree": 0, "too_close_to_tell": 7}, "mean_difference": 0.0, "mean_absolute_difference_as_percent_of_the_mean_size": 0.6, "mean_absolute_difference_in_changes_between_members_as_percent_of_their_mean_size": 2.8}, "HSE06 against r²SCAN": {"on_each_member's_sign": {"agree": 18, "disagree": 0}, "on_each_pair's_order": {"agree": 144, "disagree": 2, "too_close_to_tell": 7}, "mean_difference": 0.689, "mean_absolute_difference_as_percent_of_the_mean_size": 3.9, "mean_absolute_difference_in_changes_between_members_as_percent_of_their_mean_size": 6.7}}}, {"quantity": "the size of ²H's C_Q at an H on metal at charge −1 (with two electrons trapped on metals), in MHz", "methods_and_checks": ["Plane-wave PAW DFT in VASP 6.6.1, with the potentials In_d, Ga_d_GW, Zn, O and H, at 450 eV, in a periodic amorphous cell of about 72 metal atoms, made self-consistent at the one k-point (¼, ¼, ¼). Each run begins with a rough one in PBEsol, which in a charged cell gives a BRMIX warning, as it starts from neutral atoms. Every run is a single point at a structure that r²SCAN relaxed in our DFT code, in a cell that a learned potential had quenched. A defect's structure is a minimum from a search about one site. It needn't be the lowest there, nor its charge the stable one. The cell has one defect for about 100 O, and a uniform background cancels any charge. Its O are matched to the perfect film's by the least movement, which also names any vacant site, and a distance from the defect is from the nearest of that site and its H. r²SCAN and LAK are meta-GGAs, and HSE06 is a screened hybrid. A quadrupole coupling, as NMR sees it, is C_Q = eQV_zz/h, where V_zz is the largest principal value in size of the electric field gradient at the nucleus, with the atoms at rest and no spin. η is that tensor's asymmetry, from 0 to 1, and near 1 the sign of C_Q means little. Q is 2.85783 for ²H, −25.58 for ¹⁷O, 772 for ¹¹⁵In, 107 for ⁷¹Ga and 122 for ⁶⁷Zn, in mb (Pyykkö, Mol. Phys. 116, 1328, 2018), the last good to 8%. The cores are frozen, so their polarisation is left out. The atoms described are any H, any hydroxyl's O, the nearest metal to any H on metal and, where electrons are trapped, the nearby metal or pair of metals whose spheres gain most s electrons in r²SCAN. Beside an H, those must also match the metals that hold the electrons in our DFT code. If that leaves no O or no metal, the most changed one is added, which is that within 4 Å whose 1s level the defect moves most, up or down. In, Ga and Zn count as bonded to O within 2.65, 2.35 and 2.5 Å, and to H within 2.45, 2.2 and 2.25, and H to O within 1.3. Against PySCF's r²SCAN with all electrons in 11 small molecules, the gradients at In, Ga and Zn were on average 10 to 12% too small with the usual potentials, and 2 to 4% with semicore ones, which free the next s and p shells. With either they were about 4% too small at O, and 3% too large at H. In four cells of amorphous InGaZnO₄, semicore potentials raised In's by 10%, Ga's by 9% and Zn's by 4%. No value here is corrected for that. In five defects' cells with the usual potentials, a cutoff of 600 eV or four k-points moved an element's in r²SCAN by under 1% on average. No larger cell was tried, and no second code has repeated a film. Against seven measured couplings of Zn, Ga and O in crystalline oxides and hydroxides, r²SCAN's median miss was 20%, which misses our bar of 15%, LAK's 20% and HSE06's 18%. r²SCAN's were 20 to 26% too small at three Ga, 43% at the one Zn, and up to 17% too large at three O. With semicore potentials, which we tried afterwards, its median miss was 18%. We found none at In or H, or in a film."], "members": [{"member": "cell 1, site 116, H 167 (Ga)", "note": "Its form leaves a lasting rearrangement of the film. Its form is of a sort that in HSE06 is almost never as stable as charge +1, except in Ga-rich films with no In.", "r²SCAN": 0.074, "LAK": 0.077, "HSE06": 0.075}, {"member": "cell 1, site 145, H 167 (GaZn)", "note": "Its form lies over another that a wider search found at its site. Its form is of a sort that in HSE06 is almost never as stable as charge +1, except in Ga-rich films with no In.", "r²SCAN": 0.062, "LAK": 0.065, "HSE06": 0.064}, {"member": "cell 1, site 87, H 167 (In2)", "note": "Its form lies over another that a wider search found at its site. Its form is of a sort that in HSE06 is almost never as stable as charge +1, except in Ga-rich films with no In.", "r²SCAN": 0.059, "LAK": 0.061, "HSE06": 0.061}, {"member": "cell 1, site 87, from a later search, H 167 (InZn)", "note": "Its form is of a sort that in HSE06 is almost never as stable as charge +1, except in Ga-rich films with no In.", "r²SCAN": 0.047, "LAK": 0.049, "HSE06": 0.048}, {"member": "cell 2, site 142, H 167 (InZn)", "note": "Its form is of a sort that in HSE06 is almost never as stable as charge +1, except in Ga-rich films with no In.", "r²SCAN": 0.056, "LAK": 0.058, "HSE06": 0.058}, {"member": "cell 2, site 167, H 167 (Zn)", "note": "Its form leaves a lasting rearrangement of the film. Its form is of a sort that in HSE06 is almost never as stable as charge +1, except in Ga-rich films with no In.", "r²SCAN": 0.065, "LAK": 0.067, "HSE06": 0.066}, {"member": "cell 2, site 85, H 167 (GaZn2)", "note": "Its form is shallow in r²SCAN, and may ionise in a larger cell. Its form lies over another that a wider search found at its site. Its form is of a sort that in HSE06 is almost never as stable as charge +1, except in Ga-rich films with no In.", "r²SCAN": 0.039, "LAK": 0.041, "HSE06": 0.041}, {"member": "cell 3, site 119, H 167 (Zn2)", "note": "Its form is of a sort that in HSE06 is almost never as stable as charge +1, except in Ga-rich films with no In. Its form relaxes to another structure in HSE06.", "r²SCAN": 0.088, "LAK": 0.09, "HSE06": 0.091}, {"member": "cell 3, site 142, H 167 (InGa)", "note": "Its form is shallow in r²SCAN, and may ionise in a larger cell. Its form lies over another that a wider search found at its site. Its form is of a sort that in HSE06 is almost never as stable as charge +1, except in Ga-rich films with no In.", "r²SCAN": 0.065, "LAK": 0.067, "HSE06": 0.068}, {"member": "cell 3, site 156, H 167 (Ga)", "note": "Its form is of a sort that in HSE06 is almost never as stable as charge +1, except in Ga-rich films with no In.", "r²SCAN": 0.084, "LAK": 0.088, "HSE06": 0.084}, {"member": "cell 4, site 126, H 167 (GaZn)", "note": "Its form is shallow in r²SCAN, and may ionise in a larger cell. Its form is of a sort that in HSE06 is almost never as stable as charge +1, except in Ga-rich films with no In.", "r²SCAN": 0.069, "LAK": 0.071, "HSE06": 0.072}, {"member": "cell 4, site 145, H 167 (InGa)", "note": "Its form is shallow in r²SCAN, and may ionise in a larger cell. Its form is of a sort that in HSE06 is almost never as stable as charge +1, except in Ga-rich films with no In.", "r²SCAN": 0.036, "LAK": 0.038, "HSE06": 0.038}, {"member": "cell 4, site 157, H 167 (Ga)", "note": "Its form is of a sort that in HSE06 is almost never as stable as charge +1, except in Ga-rich films with no In.", "r²SCAN": 0.074, "LAK": 0.077, "HSE06": 0.075}, {"member": "cell 5, site 123, H 167 (Ga2)", "note": "Its form leaves a lasting rearrangement of the film. Its form is of a sort that in HSE06 is almost never as stable as charge +1, except in Ga-rich films with no In.", "r²SCAN": 0.07, "LAK": 0.073, "HSE06": 0.073}, {"member": "cell 5, site 165, H 167 (Ga)", "note": "Its form leaves a lasting rearrangement of the film. Its form is of a sort that in HSE06 is almost never as stable as charge +1, except in Ga-rich films with no In.", "r²SCAN": 0.076, "LAK": 0.08, "HSE06": 0.077}, {"member": "cell 5, site 78, H 167 (InZn)", "note": "Its form is shallow in r²SCAN, and may ionise in a larger cell. Its form is of a sort that in HSE06 is almost never as stable as charge +1, except in Ga-rich films with no In.", "r²SCAN": 0.042, "LAK": 0.044, "HSE06": 0.043}, {"member": "cell 6, site 122, H 167 (GaZn)", "note": "Its form is of a sort that in HSE06 is almost never as stable as charge +1, except in Ga-rich films with no In.", "r²SCAN": 0.082, "LAK": 0.085, "HSE06": 0.084}, {"member": "cell 6, site 134, H 167 (Ga)", "note": "Its form is shallow in r²SCAN, and may ionise in a larger cell. Its form is of a sort that in HSE06 is almost never as stable as charge +1, except in Ga-rich films with no In.", "r²SCAN": 0.08, "LAK": 0.084, "HSE06": 0.08}, {"member": "cell 6, site 142, H 167 (GaZn)", "note": "Its form is of a sort that in HSE06 is almost never as stable as charge +1, except in Ga-rich films with no In.", "r²SCAN": 0.067, "LAK": 0.069, "HSE06": 0.068}, {"member": "cell 7, site 104, H 167 (GaZn)", "note": "Its form lies over another that a wider search found at its site. Its form is of a sort that in HSE06 is almost never as stable as charge +1, except in Ga-rich films with no In.", "r²SCAN": 0.07, "LAK": 0.072, "HSE06": 0.072}, {"member": "cell 7, site 155, H 167 (GaZn)", "note": "Its form is shallow in r²SCAN, and may ionise in a larger cell. Its form leaves a lasting rearrangement of the film. Its form lies over another that a wider search found at its site. Its form is of a sort that in HSE06 is almost never as stable as charge +1, except in Ga-rich films with no In.", "r²SCAN": 0.04, "LAK": 0.041, "HSE06": 0.041}, {"member": "cell 7, site 80, H 167 (Ga)", "note": "Its form is of a sort that in HSE06 is almost never as stable as charge +1, except in Ga-rich films with no In.", "r²SCAN": 0.07, "LAK": 0.074, "HSE06": 0.071}, {"member": "cell 8, site 108, H 167 (GaZn)", "note": "Its form lies over another that a wider search found at its site. Its form is of a sort that in HSE06 is almost never as stable as charge +1, except in Ga-rich films with no In.", "r²SCAN": 0.077, "LAK": 0.081, "HSE06": 0.079}, {"member": "cell 8, site 108, from a later search, H 167 (GaZn)", "note": "Its form is of a sort that in HSE06 is almost never as stable as charge +1, except in Ga-rich films with no In.", "r²SCAN": 0.078, "LAK": 0.08, "HSE06": 0.08}, {"member": "cell 8, site 142, H 167 (GaZn)", "note": "Its form is of a sort that in HSE06 is almost never as stable as charge +1, except in Ga-rich films with no In.", "r²SCAN": 0.072, "LAK": 0.074, "HSE06": 0.073}, {"member": "cell 8, site 146, H 167 (InGa)", "note": "Its form is shallow in r²SCAN, and may ionise in a larger cell. Its form lies over another that a wider search found at its site. Its form is of a sort that in HSE06 is almost never as stable as charge +1, except in Ga-rich films with no In.", "r²SCAN": 0.084, "LAK": 0.087, "HSE06": 0.086}], "agreement": {"margin": 0.002, "all methods": {"on_each_member's_sign": {"agree": 26, "disagree": 0}, "on_each_pair's_order": {"agree": 289, "disagree": 0, "too_close_to_tell": 36}}, "LAK against r²SCAN": {"on_each_member's_sign": {"agree": 26, "disagree": 0}, "on_each_pair's_order": {"agree": 294, "disagree": 0, "too_close_to_tell": 31}, "mean_difference": 0.00258, "mean_absolute_difference_as_percent_of_the_mean_size": 3.9, "mean_absolute_difference_in_changes_between_members_as_percent_of_their_mean_size": 5.4}, "HSE06 against r²SCAN": {"on_each_member's_sign": {"agree": 26, "disagree": 0}, "on_each_pair's_order": {"agree": 291, "disagree": 0, "too_close_to_tell": 34}, "mean_difference": 0.00162, "mean_absolute_difference_as_percent_of_the_mean_size": 2.4, "mean_absolute_difference_in_changes_between_members_as_percent_of_their_mean_size": 5.6}}}, {"quantity": "the size of ²H's C_Q at an H on metal at charge +1, in MHz", "methods_and_checks": ["Plane-wave PAW DFT in VASP 6.6.1, with the potentials In_d, Ga_d_GW, Zn, O and H, at 450 eV, in a periodic amorphous cell of about 72 metal atoms, made self-consistent at the one k-point (¼, ¼, ¼). Each run begins with a rough one in PBEsol, which in a charged cell gives a BRMIX warning, as it starts from neutral atoms. Every run is a single point at a structure that r²SCAN relaxed in our DFT code, in a cell that a learned potential had quenched. A defect's structure is a minimum from a search about one site. It needn't be the lowest there, nor its charge the stable one. The cell has one defect for about 100 O, and a uniform background cancels any charge. Its O are matched to the perfect film's by the least movement, which also names any vacant site, and a distance from the defect is from the nearest of that site and its H. r²SCAN and LAK are meta-GGAs, and HSE06 is a screened hybrid. A quadrupole coupling, as NMR sees it, is C_Q = eQV_zz/h, where V_zz is the largest principal value in size of the electric field gradient at the nucleus, with the atoms at rest and no spin. η is that tensor's asymmetry, from 0 to 1, and near 1 the sign of C_Q means little. Q is 2.85783 for ²H, −25.58 for ¹⁷O, 772 for ¹¹⁵In, 107 for ⁷¹Ga and 122 for ⁶⁷Zn, in mb (Pyykkö, Mol. Phys. 116, 1328, 2018), the last good to 8%. The cores are frozen, so their polarisation is left out. The atoms described are any H, any hydroxyl's O, the nearest metal to any H on metal and, where electrons are trapped, the nearby metal or pair of metals whose spheres gain most s electrons in r²SCAN. Beside an H, those must also match the metals that hold the electrons in our DFT code. If that leaves no O or no metal, the most changed one is added, which is that within 4 Å whose 1s level the defect moves most, up or down. In, Ga and Zn count as bonded to O within 2.65, 2.35 and 2.5 Å, and to H within 2.45, 2.2 and 2.25, and H to O within 1.3. Against PySCF's r²SCAN with all electrons in 11 small molecules, the gradients at In, Ga and Zn were on average 10 to 12% too small with the usual potentials, and 2 to 4% with semicore ones, which free the next s and p shells. With either they were about 4% too small at O, and 3% too large at H. In four cells of amorphous InGaZnO₄, semicore potentials raised In's by 10%, Ga's by 9% and Zn's by 4%. No value here is corrected for that. In five defects' cells with the usual potentials, a cutoff of 600 eV or four k-points moved an element's in r²SCAN by under 1% on average. No larger cell was tried, and no second code has repeated a film. Against seven measured couplings of Zn, Ga and O in crystalline oxides and hydroxides, r²SCAN's median miss was 20%, which misses our bar of 15%, LAK's 20% and HSE06's 18%. r²SCAN's were 20 to 26% too small at three Ga, 43% at the one Zn, and up to 17% too large at three O. With semicore potentials, which we tried afterwards, its median miss was 18%. We found none at In or H, or in a film."], "members": [{"member": "cell 1, site 116, H 167 (Ga)", "r²SCAN": 0.069, "LAK": 0.072, "HSE06": 0.07}, {"member": "cell 1, site 145, H 167 (GaZn)", "note": "Its form lies over another that a wider search found at its site.", "r²SCAN": 0.089, "LAK": 0.093, "HSE06": 0.091}, {"member": "cell 1, site 87, H 167 (In2)", "r²SCAN": 0.057, "LAK": 0.06, "HSE06": 0.059}, {"member": "cell 2, site 142, H 167 (Ga2)", "r²SCAN": 0.07, "LAK": 0.073, "HSE06": 0.073}, {"member": "cell 2, site 167, H 167 (InZn)", "r²SCAN": 0.055, "LAK": 0.057, "HSE06": 0.057}, {"member": "cell 2, site 85, H 167 (GaZn2)", "r²SCAN": 0.058, "LAK": 0.06, "HSE06": 0.059}, {"member": "cell 3, site 119, H 167 (GaZn)", "r²SCAN": 0.066, "LAK": 0.068, "HSE06": 0.069}, {"member": "cell 3, site 142, H 167 (InGa)", "note": "Its form lies over another that a wider search found at its site.", "r²SCAN": 0.061, "LAK": 0.063, "HSE06": 0.063}, {"member": "cell 3, site 156, H 167 (Ga2)", "r²SCAN": 0.061, "LAK": 0.064, "HSE06": 0.063}, {"member": "cell 4, site 126, H 167 (InGaZn)", "r²SCAN": 0.042, "LAK": 0.043, "HSE06": 0.044}, {"member": "cell 4, site 145, H 167 (In2Ga)", "r²SCAN": 0.032, "LAK": 0.033, "HSE06": 0.033}, {"member": "cell 4, site 157, H 167 (Ga2)", "r²SCAN": 0.069, "LAK": 0.072, "HSE06": 0.072}, {"member": "cell 5, site 123, H 167 (InGa)", "r²SCAN": 0.042, "LAK": 0.044, "HSE06": 0.044}, {"member": "cell 5, site 165, H 167 (GaZn)", "r²SCAN": 0.062, "LAK": 0.064, "HSE06": 0.064}, {"member": "cell 5, site 78, H 167 (GaZn)", "r²SCAN": 0.086, "LAK": 0.09, "HSE06": 0.087}, {"member": "cell 6, site 122, H 167 (GaZn)", "r²SCAN": 0.072, "LAK": 0.074, "HSE06": 0.074}, {"member": "cell 6, site 134, H 167 (Ga2)", "r²SCAN": 0.074, "LAK": 0.076, "HSE06": 0.077}, {"member": "cell 6, site 142, H 167 (GaZn)", "note": "Its form leaves a lasting rearrangement of the film.", "r²SCAN": 0.079, "LAK": 0.083, "HSE06": 0.081}, {"member": "cell 7, site 104, H 167 (Ga2)", "r²SCAN": 0.062, "LAK": 0.065, "HSE06": 0.064}, {"member": "cell 7, site 155, H 167 (Ga)", "r²SCAN": 0.061, "LAK": 0.064, "HSE06": 0.062}, {"member": "cell 7, site 80, H 167 (In2)", "r²SCAN": 0.064, "LAK": 0.067, "HSE06": 0.067}, {"member": "cell 8, site 108, H 167 (Zn2)", "r²SCAN": 0.043, "LAK": 0.044, "HSE06": 0.044}, {"member": "cell 8, site 142, H 167 (Ga2)", "r²SCAN": 0.088, "LAK": 0.091, "HSE06": 0.091}, {"member": "cell 8, site 146, H 167 (InZn)", "r²SCAN": 0.046, "LAK": 0.047, "HSE06": 0.047}], "agreement": {"margin": 0.002, "all methods": {"on_each_member's_sign": {"agree": 24, "disagree": 0}, "on_each_pair's_order": {"agree": 247, "disagree": 0, "too_close_to_tell": 29}}, "LAK against r²SCAN": {"on_each_member's_sign": {"agree": 24, "disagree": 0}, "on_each_pair's_order": {"agree": 249, "disagree": 0, "too_close_to_tell": 27}, "mean_difference": 0.00246, "mean_absolute_difference_as_percent_of_the_mean_size": 3.9, "mean_absolute_difference_in_changes_between_members_as_percent_of_their_mean_size": 6.1}, "HSE06 against r²SCAN": {"on_each_member's_sign": {"agree": 24, "disagree": 0}, "on_each_pair's_order": {"agree": 248, "disagree": 0, "too_close_to_tell": 28}, "mean_difference": 0.00196, "mean_absolute_difference_as_percent_of_the_mean_size": 3.1, "mean_absolute_difference_in_changes_between_members_as_percent_of_their_mean_size": 4.8}}}, {"quantity": "the size of ¹¹⁵In's C_Q at a metal with a share of the trapped electrons at charge −1 (with two electrons trapped on metals), in MHz", "methods_and_checks": ["Plane-wave PAW DFT in VASP 6.6.1, with the potentials In_d, Ga_d_GW, Zn, O and H, at 450 eV, in a periodic amorphous cell of about 72 metal atoms, made self-consistent at the one k-point (¼, ¼, ¼). Each run begins with a rough one in PBEsol, which in a charged cell gives a BRMIX warning, as it starts from neutral atoms. Every run is a single point at a structure that r²SCAN relaxed in our DFT code, in a cell that a learned potential had quenched. A defect's structure is a minimum from a search about one site. It needn't be the lowest there, nor its charge the stable one. The cell has one defect for about 100 O, and a uniform background cancels any charge. Its O are matched to the perfect film's by the least movement, which also names any vacant site, and a distance from the defect is from the nearest of that site and its H. r²SCAN and LAK are meta-GGAs, and HSE06 is a screened hybrid. A quadrupole coupling, as NMR sees it, is C_Q = eQV_zz/h, where V_zz is the largest principal value in size of the electric field gradient at the nucleus, with the atoms at rest and no spin. η is that tensor's asymmetry, from 0 to 1, and near 1 the sign of C_Q means little. Q is 2.85783 for ²H, −25.58 for ¹⁷O, 772 for ¹¹⁵In, 107 for ⁷¹Ga and 122 for ⁶⁷Zn, in mb (Pyykkö, Mol. Phys. 116, 1328, 2018), the last good to 8%. The cores are frozen, so their polarisation is left out. The atoms described are any H, any hydroxyl's O, the nearest metal to any H on metal and, where electrons are trapped, the nearby metal or pair of metals whose spheres gain most s electrons in r²SCAN. Beside an H, those must also match the metals that hold the electrons in our DFT code. If that leaves no O or no metal, the most changed one is added, which is that within 4 Å whose 1s level the defect moves most, up or down. In, Ga and Zn count as bonded to O within 2.65, 2.35 and 2.5 Å, and to H within 2.45, 2.2 and 2.25, and H to O within 1.3. Against PySCF's r²SCAN with all electrons in 11 small molecules, the gradients at In, Ga and Zn were on average 10 to 12% too small with the usual potentials, and 2 to 4% with semicore ones, which free the next s and p shells. With either they were about 4% too small at O, and 3% too large at H. In four cells of amorphous InGaZnO₄, semicore potentials raised In's by 10%, Ga's by 9% and Zn's by 4%. No value here is corrected for that. In five defects' cells with the usual potentials, a cutoff of 600 eV or four k-points moved an element's in r²SCAN by under 1% on average. No larger cell was tried, and no second code has repeated a film. Against seven measured couplings of Zn, Ga and O in crystalline oxides and hydroxides, r²SCAN's median miss was 20%, which misses our bar of 15%, LAK's 20% and HSE06's 18%. r²SCAN's were 20 to 26% too small at three Ga, 43% at the one Zn, and up to 17% too large at three O. With semicore potentials, which we tried afterwards, its median miss was 18%. We found none at In or H, or in a film."], "members": [{"member": "cell 1, site 116, In 5 (4 O)", "note": "Its form leaves a lasting rearrangement of the film. Its form is of a sort that in HSE06 is almost never as stable as charge +1, except in Ga-rich films with no In.", "r²SCAN": 311.0, "LAK": 319.0, "HSE06": 331.0}, {"member": "cell 1, site 145, In 3 (4 O)", "note": "Its form lies over another that a wider search found at its site. Its form is of a sort that in HSE06 is almost never as stable as charge +1, except in Ga-rich films with no In.", "r²SCAN": 522.0, "LAK": 520.0, "HSE06": 547.0}, {"member": "cell 1, site 87, from a later search, In 8 (4 O)", "note": "Its form is of a sort that in HSE06 is almost never as stable as charge +1, except in Ga-rich films with no In.", "r²SCAN": 225.0, "LAK": 238.0, "HSE06": 238.0}, {"member": "cell 1, site 87, from a later search, In 9 (3 O)", "note": "Its form is of a sort that in HSE06 is almost never as stable as charge +1, except in Ga-rich films with no In.", "r²SCAN": 364.0, "LAK": 376.0, "HSE06": 383.0}, {"member": "cell 2, site 167, In 4 (3 O)", "note": "Its form leaves a lasting rearrangement of the film. Its form is of a sort that in HSE06 is almost never as stable as charge +1, except in Ga-rich films with no In.", "r²SCAN": 472.0, "LAK": 479.0, "HSE06": 499.0}, {"member": "cell 4, site 126, In 10 (4 O)", "note": "Its form is shallow in r²SCAN, and may ionise in a larger cell. Its form is of a sort that in HSE06 is almost never as stable as charge +1, except in Ga-rich films with no In.", "r²SCAN": 271.0, "LAK": 279.0, "HSE06": 292.0}, {"member": "cell 4, site 145, In 1 (3 O)", "note": "Its form is shallow in r²SCAN, and may ionise in a larger cell. Its form is of a sort that in HSE06 is almost never as stable as charge +1, except in Ga-rich films with no In.", "r²SCAN": 337.0, "LAK": 355.0, "HSE06": 363.0}, {"member": "cell 4, site 157, In 10 (4 O)", "note": "Its form is of a sort that in HSE06 is almost never as stable as charge +1, except in Ga-rich films with no In.", "r²SCAN": 261.0, "LAK": 270.0, "HSE06": 277.0}, {"member": "cell 5, site 123, In 3 (3 O)", "note": "Its form leaves a lasting rearrangement of the film. Its form is of a sort that in HSE06 is almost never as stable as charge +1, except in Ga-rich films with no In.", "r²SCAN": 412.0, "LAK": 412.0, "HSE06": 432.0}, {"member": "cell 7, site 155, In 11 (4 O)", "note": "Its form is shallow in r²SCAN, and may ionise in a larger cell. Its form leaves a lasting rearrangement of the film. Its form lies over another that a wider search found at its site. Its form is of a sort that in HSE06 is almost never as stable as charge +1, except in Ga-rich films with no In.", "r²SCAN": 158.0, "LAK": 164.0, "HSE06": 167.0}, {"member": "cell 7, site 80, In 6 (4 O)", "note": "Its form is of a sort that in HSE06 is almost never as stable as charge +1, except in Ga-rich films with no In.", "r²SCAN": 226.0, "LAK": 221.0, "HSE06": 239.0}, {"member": "cell 7, site 80, In 8 (4 O)", "note": "Its form is of a sort that in HSE06 is almost never as stable as charge +1, except in Ga-rich films with no In.", "r²SCAN": 423.0, "LAK": 435.0, "HSE06": 445.0}, {"member": "cell 8, site 146, In 11 (3 O)", "note": "Its form is shallow in r²SCAN, and may ionise in a larger cell. Its form lies over another that a wider search found at its site. Its form is of a sort that in HSE06 is almost never as stable as charge +1, except in Ga-rich films with no In.", "r²SCAN": 350.0, "LAK": 366.0, "HSE06": 375.0}], "agreement": {"margin": 2.0, "all methods": {"on_each_member's_sign": {"agree": 13, "disagree": 0}, "on_each_pair's_order": {"agree": 77, "disagree": 0, "too_close_to_tell": 1}}, "LAK against r²SCAN": {"on_each_member's_sign": {"agree": 13, "disagree": 0}, "on_each_pair's_order": {"agree": 77, "disagree": 0, "too_close_to_tell": 1}, "mean_difference": 7.85, "mean_absolute_difference_as_percent_of_the_mean_size": 2.7, "mean_absolute_difference_in_changes_between_members_as_percent_of_their_mean_size": 6.3}, "HSE06 against r²SCAN": {"on_each_member's_sign": {"agree": 13, "disagree": 0}, "on_each_pair's_order": {"agree": 77, "disagree": 0, "too_close_to_tell": 1}, "mean_difference": 19.7, "mean_absolute_difference_as_percent_of_the_mean_size": 5.9, "mean_absolute_difference_in_changes_between_members_as_percent_of_their_mean_size": 5.2}}}, {"quantity": "the size of ¹⁷O's C_Q at the most changed O within 4 Å at charge +1, in MHz", "methods_and_checks": ["Plane-wave PAW DFT in VASP 6.6.1, with the potentials In_d, Ga_d_GW, Zn, O and H, at 450 eV, in a periodic amorphous cell of about 72 metal atoms, made self-consistent at the one k-point (¼, ¼, ¼). Each run begins with a rough one in PBEsol, which in a charged cell gives a BRMIX warning, as it starts from neutral atoms. Every run is a single point at a structure that r²SCAN relaxed in our DFT code, in a cell that a learned potential had quenched. A defect's structure is a minimum from a search about one site. It needn't be the lowest there, nor its charge the stable one. The cell has one defect for about 100 O, and a uniform background cancels any charge. Its O are matched to the perfect film's by the least movement, which also names any vacant site, and a distance from the defect is from the nearest of that site and its H. r²SCAN and LAK are meta-GGAs, and HSE06 is a screened hybrid. A quadrupole coupling, as NMR sees it, is C_Q = eQV_zz/h, where V_zz is the largest principal value in size of the electric field gradient at the nucleus, with the atoms at rest and no spin. η is that tensor's asymmetry, from 0 to 1, and near 1 the sign of C_Q means little. Q is 2.85783 for ²H, −25.58 for ¹⁷O, 772 for ¹¹⁵In, 107 for ⁷¹Ga and 122 for ⁶⁷Zn, in mb (Pyykkö, Mol. Phys. 116, 1328, 2018), the last good to 8%. The cores are frozen, so their polarisation is left out. The atoms described are any H, any hydroxyl's O, the nearest metal to any H on metal and, where electrons are trapped, the nearby metal or pair of metals whose spheres gain most s electrons in r²SCAN. Beside an H, those must also match the metals that hold the electrons in our DFT code. If that leaves no O or no metal, the most changed one is added, which is that within 4 Å whose 1s level the defect moves most, up or down. In, Ga and Zn count as bonded to O within 2.65, 2.35 and 2.5 Å, and to H within 2.45, 2.2 and 2.25, and H to O within 1.3. Against PySCF's r²SCAN with all electrons in 11 small molecules, the gradients at In, Ga and Zn were on average 10 to 12% too small with the usual potentials, and 2 to 4% with semicore ones, which free the next s and p shells. With either they were about 4% too small at O, and 3% too large at H. In four cells of amorphous InGaZnO₄, semicore potentials raised In's by 10%, Ga's by 9% and Zn's by 4%. No value here is corrected for that. In five defects' cells with the usual potentials, a cutoff of 600 eV or four k-points moved an element's in r²SCAN by under 1% on average. No larger cell was tried, and no second code has repeated a film. Against seven measured couplings of Zn, Ga and O in crystalline oxides and hydroxides, r²SCAN's median miss was 20%, which misses our bar of 15%, LAK's 20% and HSE06's 18%. r²SCAN's were 20 to 26% too small at three Ga, 43% at the one Zn, and up to 17% too large at three O. With semicore potentials, which we tried afterwards, its median miss was 18%. We found none at In or H, or in a film."], "members": [{"member": "cell 1, site 116, O 136 (In2GaZn)", "r²SCAN": 1.35, "LAK": 1.34, "HSE06": 1.38}, {"member": "cell 1, site 145, O 126 (In2Ga2)", "note": "Its form lies over another that a wider search found at its site.", "r²SCAN": 2.08, "LAK": 1.93, "HSE06": 2.2}, {"member": "cell 1, site 87, O 117 (Ga2Zn)", "r²SCAN": 5.49, "LAK": 5.14, "HSE06": 5.69}, {"member": "cell 2, site 142, O 155 (InGa2)", "r²SCAN": 4.79, "LAK": 4.5, "HSE06": 5.03}, {"member": "cell 2, site 167, O 162 (Ga3)", "r²SCAN": 5.58, "LAK": 5.26, "HSE06": 5.77}, {"member": "cell 2, site 85, O 122 (Ga2Zn2)", "r²SCAN": 3.6, "LAK": 3.45, "HSE06": 3.68}, {"member": "cell 3, site 119, O 137 (Ga3)", "r²SCAN": 4.28, "LAK": 4.0, "HSE06": 4.4}, {"member": "cell 3, site 142, O 114 (InGa2Zn)", "note": "Its form lies over another that a wider search found at its site.", "r²SCAN": 1.54, "LAK": 1.51, "HSE06": 1.64}, {"member": "cell 3, site 156, O 148 (InGa3)", "r²SCAN": 3.53, "LAK": 3.36, "HSE06": 3.64}, {"member": "cell 4, site 126, O 149 (Ga2Zn)", "r²SCAN": 3.68, "LAK": 3.5, "HSE06": 3.79}, {"member": "cell 4, site 145, O 122 (InGa2Zn)", "r²SCAN": 2.95, "LAK": 2.79, "HSE06": 3.09}, {"member": "cell 4, site 157, O 99 (Ga2Zn)", "r²SCAN": 6.43, "LAK": 6.04, "HSE06": 6.61}, {"member": "cell 5, site 123, O 118 (Ga2Zn)", "r²SCAN": 3.91, "LAK": 3.66, "HSE06": 4.1}, {"member": "cell 5, site 165, O 140 (Ga2)", "r²SCAN": 5.81, "LAK": 5.54, "HSE06": 5.97}, {"member": "cell 5, site 78, O 166 (Zn4)", "r²SCAN": 3.09, "LAK": 2.94, "HSE06": 3.2}, {"member": "cell 6, site 122, O 135 (InGa2Zn)", "r²SCAN": 4.95, "LAK": 4.72, "HSE06": 5.09}, {"member": "cell 6, site 134, O 75 (InGaZn)", "r²SCAN": 4.69, "LAK": 4.45, "HSE06": 4.88}, {"member": "cell 6, site 142, O 153 (Ga2Zn)", "note": "Its form leaves a lasting rearrangement of the film.", "r²SCAN": 5.99, "LAK": 5.67, "HSE06": 6.12}, {"member": "cell 7, site 104, O 121 (Ga3)", "r²SCAN": 5.15, "LAK": 4.76, "HSE06": 5.36}, {"member": "cell 7, site 155, O 79 (Ga2Zn)", "r²SCAN": 5.18, "LAK": 4.87, "HSE06": 5.35}, {"member": "cell 7, site 80, O 104 (InGa2)", "r²SCAN": 6.12, "LAK": 5.71, "HSE06": 6.35}, {"member": "cell 8, site 108, O 125 (Ga2Zn2)", "r²SCAN": 2.62, "LAK": 2.46, "HSE06": 2.71}, {"member": "cell 8, site 142, O 143 (GaZn2)", "r²SCAN": 2.67, "LAK": 2.52, "HSE06": 2.78}, {"member": "cell 8, site 146, O 109 (InGa2)", "r²SCAN": 4.41, "LAK": 4.21, "HSE06": 4.49}], "agreement": {"margin": 0.02, "all methods": {"on_each_member's_sign": {"agree": 24, "disagree": 0}, "on_each_pair's_order": {"agree": 275, "disagree": 0, "too_close_to_tell": 1}}, "LAK against r²SCAN": {"on_each_member's_sign": {"agree": 24, "disagree": 0}, "on_each_pair's_order": {"agree": 276, "disagree": 0}, "mean_difference": -0.232, "mean_absolute_difference_as_percent_of_the_mean_size": 5.6, "mean_absolute_difference_in_changes_between_members_as_percent_of_their_mean_size": 7.1}, "HSE06 against r²SCAN": {"on_each_member's_sign": {"agree": 24, "disagree": 0}, "on_each_pair's_order": {"agree": 275, "disagree": 0, "too_close_to_tell": 1}, "mean_difference": 0.143, "mean_absolute_difference_as_percent_of_the_mean_size": 3.4, "mean_absolute_difference_in_changes_between_members_as_percent_of_their_mean_size": 3.6}}}, {"quantity": "the size of ¹⁷O's C_Q at the most changed O within 4 Å at charge −1 (with two electrons trapped on metals), in MHz", "methods_and_checks": ["Plane-wave PAW DFT in VASP 6.6.1, with the potentials In_d, Ga_d_GW, Zn, O and H, at 450 eV, in a periodic amorphous cell of about 72 metal atoms, made self-consistent at the one k-point (¼, ¼, ¼). Each run begins with a rough one in PBEsol, which in a charged cell gives a BRMIX warning, as it starts from neutral atoms. Every run is a single point at a structure that r²SCAN relaxed in our DFT code, in a cell that a learned potential had quenched. A defect's structure is a minimum from a search about one site. It needn't be the lowest there, nor its charge the stable one. The cell has one defect for about 100 O, and a uniform background cancels any charge. Its O are matched to the perfect film's by the least movement, which also names any vacant site, and a distance from the defect is from the nearest of that site and its H. r²SCAN and LAK are meta-GGAs, and HSE06 is a screened hybrid. A quadrupole coupling, as NMR sees it, is C_Q = eQV_zz/h, where V_zz is the largest principal value in size of the electric field gradient at the nucleus, with the atoms at rest and no spin. η is that tensor's asymmetry, from 0 to 1, and near 1 the sign of C_Q means little. Q is 2.85783 for ²H, −25.58 for ¹⁷O, 772 for ¹¹⁵In, 107 for ⁷¹Ga and 122 for ⁶⁷Zn, in mb (Pyykkö, Mol. Phys. 116, 1328, 2018), the last good to 8%. The cores are frozen, so their polarisation is left out. The atoms described are any H, any hydroxyl's O, the nearest metal to any H on metal and, where electrons are trapped, the nearby metal or pair of metals whose spheres gain most s electrons in r²SCAN. Beside an H, those must also match the metals that hold the electrons in our DFT code. If that leaves no O or no metal, the most changed one is added, which is that within 4 Å whose 1s level the defect moves most, up or down. In, Ga and Zn count as bonded to O within 2.65, 2.35 and 2.5 Å, and to H within 2.45, 2.2 and 2.25, and H to O within 1.3. Against PySCF's r²SCAN with all electrons in 11 small molecules, the gradients at In, Ga and Zn were on average 10 to 12% too small with the usual potentials, and 2 to 4% with semicore ones, which free the next s and p shells. With either they were about 4% too small at O, and 3% too large at H. In four cells of amorphous InGaZnO₄, semicore potentials raised In's by 10%, Ga's by 9% and Zn's by 4%. No value here is corrected for that. In five defects' cells with the usual potentials, a cutoff of 600 eV or four k-points moved an element's in r²SCAN by under 1% on average. No larger cell was tried, and no second code has repeated a film. Against seven measured couplings of Zn, Ga and O in crystalline oxides and hydroxides, r²SCAN's median miss was 20%, which misses our bar of 15%, LAK's 20% and HSE06's 18%. r²SCAN's were 20 to 26% too small at three Ga, 43% at the one Zn, and up to 17% too large at three O. With semicore potentials, which we tried afterwards, its median miss was 18%. We found none at In or H, or in a film."], "members": [{"member": "cell 1, site 116, O 91 (InGaZn)", "note": "Its form leaves a lasting rearrangement of the film. Its form is of a sort that in HSE06 is almost never as stable as charge +1, except in Ga-rich films with no In.", "r²SCAN": 4.25, "LAK": 3.89, "HSE06": 4.47}, {"member": "cell 1, site 145, O 78 (InGa2)", "note": "Its form lies over another that a wider search found at its site. Its form is of a sort that in HSE06 is almost never as stable as charge +1, except in Ga-rich films with no In.", "r²SCAN": 4.94, "LAK": 4.61, "HSE06": 5.16}, {"member": "cell 1, site 87, O 153 (In2GaZn)", "note": "Its form lies over another that a wider search found at its site. Its form is of a sort that in HSE06 is almost never as stable as charge +1, except in Ga-rich films with no In.", "r²SCAN": 3.04, "LAK": 2.84, "HSE06": 3.21}, {"member": "cell 1, site 87, from a later search, O 106 (InGa2)", "note": "Its form is of a sort that in HSE06 is almost never as stable as charge +1, except in Ga-rich films with no In.", "r²SCAN": 5.42, "LAK": 5.1, "HSE06": 5.63}, {"member": "cell 2, site 142, O 128 (In2GaZn)", "note": "Its form is of a sort that in HSE06 is almost never as stable as charge +1, except in Ga-rich films with no In.", "r²SCAN": 2.23, "LAK": 2.07, "HSE06": 2.44}, {"member": "cell 2, site 167, O 128 (InGaZn)", "note": "Its form leaves a lasting rearrangement of the film. Its form is of a sort that in HSE06 is almost never as stable as charge +1, except in Ga-rich films with no In.", "r²SCAN": 4.24, "LAK": 4.03, "HSE06": 4.42}, {"member": "cell 2, site 85, O 118 (Ga3Zn)", "note": "Its form is shallow in r²SCAN, and may ionise in a larger cell. Its form lies over another that a wider search found at its site. Its form is of a sort that in HSE06 is almost never as stable as charge +1, except in Ga-rich films with no In.", "r²SCAN": 4.4, "LAK": 4.23, "HSE06": 4.48}, {"member": "cell 3, site 119, O 137 (Ga2)", "note": "Its form is of a sort that in HSE06 is almost never as stable as charge +1, except in Ga-rich films with no In. Its form relaxes to another structure in HSE06.", "r²SCAN": 4.86, "LAK": 4.55, "HSE06": 5.02}, {"member": "cell 3, site 142, O 115 (In3Ga)", "note": "Its form is shallow in r²SCAN, and may ionise in a larger cell. Its form lies over another that a wider search found at its site. Its form is of a sort that in HSE06 is almost never as stable as charge +1, except in Ga-rich films with no In.", "r²SCAN": 2.74, "LAK": 2.56, "HSE06": 2.86}, {"member": "cell 3, site 156, O 148 (InGa2)", "note": "Its form is of a sort that in HSE06 is almost never as stable as charge +1, except in Ga-rich films with no In.", "r²SCAN": 3.89, "LAK": 3.7, "HSE06": 4.1}, {"member": "cell 4, site 126, O 93 (In2Ga2)", "note": "Its form is shallow in r²SCAN, and may ionise in a larger cell. Its form is of a sort that in HSE06 is almost never as stable as charge +1, except in Ga-rich films with no In.", "r²SCAN": 3.28, "LAK": 3.2, "HSE06": 3.44}, {"member": "cell 4, site 145, O 112 (Ga2Zn)", "note": "Its form is shallow in r²SCAN, and may ionise in a larger cell. Its form is of a sort that in HSE06 is almost never as stable as charge +1, except in Ga-rich films with no In.", "r²SCAN": 4.68, "LAK": 4.47, "HSE06": 5.0}, {"member": "cell 4, site 157, O 119 (Ga2Zn)", "note": "Its form is of a sort that in HSE06 is almost never as stable as charge +1, except in Ga-rich films with no In.", "r²SCAN": 4.27, "LAK": 3.95, "HSE06": 4.43}, {"member": "cell 5, site 123, O 74 (Ga2Zn)", "note": "Its form leaves a lasting rearrangement of the film. Its form is of a sort that in HSE06 is almost never as stable as charge +1, except in Ga-rich films with no In.", "r²SCAN": 5.15, "LAK": 4.75, "HSE06": 5.41}, {"member": "cell 5, site 165, O 140 (Ga2Zn)", "note": "Its form leaves a lasting rearrangement of the film. Its form is of a sort that in HSE06 is almost never as stable as charge +1, except in Ga-rich films with no In.", "r²SCAN": 6.31, "LAK": 5.94, "HSE06": 6.49}, {"member": "cell 5, site 78, O 157 (Ga2Zn2)", "note": "Its form is shallow in r²SCAN, and may ionise in a larger cell. Its form is of a sort that in HSE06 is almost never as stable as charge +1, except in Ga-rich films with no In.", "r²SCAN": 2.04, "LAK": 2.1, "HSE06": 2.07}, {"member": "cell 6, site 122, O 94 (InGaZn2)", "note": "Its form is of a sort that in HSE06 is almost never as stable as charge +1, except in Ga-rich films with no In.", "r²SCAN": 3.28, "LAK": 3.15, "HSE06": 3.47}, {"member": "cell 6, site 134, O 93 (In2Ga2)", "note": "Its form is shallow in r²SCAN, and may ionise in a larger cell. Its form is of a sort that in HSE06 is almost never as stable as charge +1, except in Ga-rich films with no In.", "r²SCAN": 2.06, "LAK": 1.95, "HSE06": 2.09}, {"member": "cell 6, site 142, O 111 (Ga2Zn)", "note": "Its form is of a sort that in HSE06 is almost never as stable as charge +1, except in Ga-rich films with no In.", "r²SCAN": 4.48, "LAK": 4.28, "HSE06": 4.56}, {"member": "cell 7, site 104, O 116 (GaZn2)", "note": "Its form lies over another that a wider search found at its site. Its form is of a sort that in HSE06 is almost never as stable as charge +1, except in Ga-rich films with no In.", "r²SCAN": 4.25, "LAK": 3.77, "HSE06": 4.47}, {"member": "cell 7, site 155, O 79 (Ga2Zn)", "note": "Its form is shallow in r²SCAN, and may ionise in a larger cell. Its form leaves a lasting rearrangement of the film. Its form lies over another that a wider search found at its site. Its form is of a sort that in HSE06 is almost never as stable as charge +1, except in Ga-rich films with no In.", "r²SCAN": 5.32, "LAK": 5.07, "HSE06": 5.54}, {"member": "cell 7, site 80, O 123 (InGaZn2)", "note": "Its form is of a sort that in HSE06 is almost never as stable as charge +1, except in Ga-rich films with no In.", "r²SCAN": 3.84, "LAK": 3.55, "HSE06": 3.96}, {"member": "cell 8, site 108, O 149 (GaZn2)", "note": "Its form lies over another that a wider search found at its site. Its form is of a sort that in HSE06 is almost never as stable as charge +1, except in Ga-rich films with no In.", "r²SCAN": 5.49, "LAK": 5.12, "HSE06": 5.66}, {"member": "cell 8, site 108, from a later search, O 160 (GaZn2)", "note": "Its form is of a sort that in HSE06 is almost never as stable as charge +1, except in Ga-rich films with no In.", "r²SCAN": 5.67, "LAK": 5.32, "HSE06": 5.82}, {"member": "cell 8, site 142, O 140 (Ga2Zn)", "note": "Its form is of a sort that in HSE06 is almost never as stable as charge +1, except in Ga-rich films with no In.", "r²SCAN": 3.89, "LAK": 3.6, "HSE06": 4.04}, {"member": "cell 8, site 146, O 136 (InGaZn)", "note": "Its form is shallow in r²SCAN, and may ionise in a larger cell. Its form lies over another that a wider search found at its site. Its form is of a sort that in HSE06 is almost never as stable as charge +1, except in Ga-rich films with no In.", "r²SCAN": 4.94, "LAK": 4.64, "HSE06": 5.08}], "agreement": {"margin": 0.02, "all methods": {"on_each_member's_sign": {"agree": 26, "disagree": 0}, "on_each_pair's_order": {"agree": 310, "disagree": 8, "too_close_to_tell": 7}}, "LAK against r²SCAN": {"on_each_member's_sign": {"agree": 26, "disagree": 0}, "on_each_pair's_order": {"agree": 313, "disagree": 2, "too_close_to_tell": 10}, "mean_difference": -0.251, "mean_absolute_difference_as_percent_of_the_mean_size": 6.1, "mean_absolute_difference_in_changes_between_members_as_percent_of_their_mean_size": 10.1}, "HSE06 against r²SCAN": {"on_each_member's_sign": {"agree": 26, "disagree": 0}, "on_each_pair's_order": {"agree": 312, "disagree": 0, "too_close_to_tell": 13}, "mean_difference": 0.168, "mean_absolute_difference_as_percent_of_the_mean_size": 4.0, "mean_absolute_difference_in_changes_between_members_as_percent_of_their_mean_size": 5.6}}}, {"quantity": "the size of ⁶⁷Zn's C_Q at the nearest metal to an H on metal at charge −1 (with two electrons trapped on metals), in MHz", "methods_and_checks": ["Plane-wave PAW DFT in VASP 6.6.1, with the potentials In_d, Ga_d_GW, Zn, O and H, at 450 eV, in a periodic amorphous cell of about 72 metal atoms, made self-consistent at the one k-point (¼, ¼, ¼). Each run begins with a rough one in PBEsol, which in a charged cell gives a BRMIX warning, as it starts from neutral atoms. Every run is a single point at a structure that r²SCAN relaxed in our DFT code, in a cell that a learned potential had quenched. A defect's structure is a minimum from a search about one site. It needn't be the lowest there, nor its charge the stable one. The cell has one defect for about 100 O, and a uniform background cancels any charge. Its O are matched to the perfect film's by the least movement, which also names any vacant site, and a distance from the defect is from the nearest of that site and its H. r²SCAN and LAK are meta-GGAs, and HSE06 is a screened hybrid. A quadrupole coupling, as NMR sees it, is C_Q = eQV_zz/h, where V_zz is the largest principal value in size of the electric field gradient at the nucleus, with the atoms at rest and no spin. η is that tensor's asymmetry, from 0 to 1, and near 1 the sign of C_Q means little. Q is 2.85783 for ²H, −25.58 for ¹⁷O, 772 for ¹¹⁵In, 107 for ⁷¹Ga and 122 for ⁶⁷Zn, in mb (Pyykkö, Mol. Phys. 116, 1328, 2018), the last good to 8%. The cores are frozen, so their polarisation is left out. The atoms described are any H, any hydroxyl's O, the nearest metal to any H on metal and, where electrons are trapped, the nearby metal or pair of metals whose spheres gain most s electrons in r²SCAN. Beside an H, those must also match the metals that hold the electrons in our DFT code. If that leaves no O or no metal, the most changed one is added, which is that within 4 Å whose 1s level the defect moves most, up or down. In, Ga and Zn count as bonded to O within 2.65, 2.35 and 2.5 Å, and to H within 2.45, 2.2 and 2.25, and H to O within 1.3. Against PySCF's r²SCAN with all electrons in 11 small molecules, the gradients at In, Ga and Zn were on average 10 to 12% too small with the usual potentials, and 2 to 4% with semicore ones, which free the next s and p shells. With either they were about 4% too small at O, and 3% too large at H. In four cells of amorphous InGaZnO₄, semicore potentials raised In's by 10%, Ga's by 9% and Zn's by 4%. No value here is corrected for that. In five defects' cells with the usual potentials, a cutoff of 600 eV or four k-points moved an element's in r²SCAN by under 1% on average. No larger cell was tried, and no second code has repeated a film. Against seven measured couplings of Zn, Ga and O in crystalline oxides and hydroxides, r²SCAN's median miss was 20%, which misses our bar of 15%, LAK's 20% and HSE06's 18%. r²SCAN's were 20 to 26% too small at three Ga, 43% at the one Zn, and up to 17% too large at three O. With semicore potentials, which we tried afterwards, its median miss was 18%. We found none at In or H, or in a film."], "members": [{"member": "cell 1, site 145, Zn 52 (3 O and 1 H)", "note": "Its form lies over another that a wider search found at its site. Its form is of a sort that in HSE06 is almost never as stable as charge +1, except in Ga-rich films with no In.", "r²SCAN": 26.7, "LAK": 27.1, "HSE06": 27.4}, {"member": "cell 2, site 142, Zn 67 (4 O and 1 H)", "note": "Its form is of a sort that in HSE06 is almost never as stable as charge +1, except in Ga-rich films with no In.", "r²SCAN": 32.6, "LAK": 33.4, "HSE06": 33.8}, {"member": "cell 2, site 167, Zn 64 (3 O and 1 H)", "note": "Its form leaves a lasting rearrangement of the film. Its form is of a sort that in HSE06 is almost never as stable as charge +1, except in Ga-rich films with no In.", "r²SCAN": 39.5, "LAK": 40.0, "HSE06": 40.5}, {"member": "cell 3, site 119, Zn 57 (3 O and 1 H)", "note": "Its form is of a sort that in HSE06 is almost never as stable as charge +1, except in Ga-rich films with no In. Its form relaxes to another structure in HSE06.", "r²SCAN": 23.2, "LAK": 23.5, "HSE06": 24.0}, {"member": "cell 4, site 126, Zn 67 (3 O and 1 H)", "note": "Its form is shallow in r²SCAN, and may ionise in a larger cell. Its form is of a sort that in HSE06 is almost never as stable as charge +1, except in Ga-rich films with no In.", "r²SCAN": 21.5, "LAK": 22.0, "HSE06": 22.5}, {"member": "cell 5, site 78, Zn 61 (3 O and 1 H)", "note": "Its form is shallow in r²SCAN, and may ionise in a larger cell. Its form is of a sort that in HSE06 is almost never as stable as charge +1, except in Ga-rich films with no In.", "r²SCAN": 11.2, "LAK": 11.7, "HSE06": 11.5}, {"member": "cell 6, site 142, Zn 49 (3 O and 1 H)", "note": "Its form is of a sort that in HSE06 is almost never as stable as charge +1, except in Ga-rich films with no In.", "r²SCAN": 29.5, "LAK": 29.8, "HSE06": 30.2}, {"member": "cell 7, site 104, Zn 56 (3 O and 1 H)", "note": "Its form lies over another that a wider search found at its site. Its form is of a sort that in HSE06 is almost never as stable as charge +1, except in Ga-rich films with no In.", "r²SCAN": 23.4, "LAK": 23.8, "HSE06": 23.9}, {"member": "cell 8, site 108, from a later search, Zn 60 (2 O and 1 H)", "note": "Its form is of a sort that in HSE06 is almost never as stable as charge +1, except in Ga-rich films with no In.", "r²SCAN": 24.8, "LAK": 25.0, "HSE06": 25.6}], "agreement": {"margin": 0.2, "all methods": {"on_each_member's_sign": {"agree": 9, "disagree": 0}, "on_each_pair's_order": {"agree": 35, "disagree": 0, "too_close_to_tell": 1}}, "LAK against r²SCAN": {"on_each_member's_sign": {"agree": 9, "disagree": 0}, "on_each_pair's_order": {"agree": 35, "disagree": 0, "too_close_to_tell": 1}, "mean_difference": 0.433, "mean_absolute_difference_as_percent_of_the_mean_size": 1.7, "mean_absolute_difference_in_changes_between_members_as_percent_of_their_mean_size": 2.2}, "HSE06 against r²SCAN": {"on_each_member's_sign": {"agree": 9, "disagree": 0}, "on_each_pair's_order": {"agree": 35, "disagree": 0, "too_close_to_tell": 1}, "mean_difference": 0.778, "mean_absolute_difference_as_percent_of_the_mean_size": 3.0, "mean_absolute_difference_in_changes_between_members_as_percent_of_their_mean_size": 3.6}}}, {"quantity": "the size of ¹¹⁵In's C_Q at the nearest metal to an H on metal at charge −1 (with two electrons trapped on metals), in MHz", "methods_and_checks": ["Plane-wave PAW DFT in VASP 6.6.1, with the potentials In_d, Ga_d_GW, Zn, O and H, at 450 eV, in a periodic amorphous cell of about 72 metal atoms, made self-consistent at the one k-point (¼, ¼, ¼). Each run begins with a rough one in PBEsol, which in a charged cell gives a BRMIX warning, as it starts from neutral atoms. Every run is a single point at a structure that r²SCAN relaxed in our DFT code, in a cell that a learned potential had quenched. A defect's structure is a minimum from a search about one site. It needn't be the lowest there, nor its charge the stable one. The cell has one defect for about 100 O, and a uniform background cancels any charge. Its O are matched to the perfect film's by the least movement, which also names any vacant site, and a distance from the defect is from the nearest of that site and its H. r²SCAN and LAK are meta-GGAs, and HSE06 is a screened hybrid. A quadrupole coupling, as NMR sees it, is C_Q = eQV_zz/h, where V_zz is the largest principal value in size of the electric field gradient at the nucleus, with the atoms at rest and no spin. η is that tensor's asymmetry, from 0 to 1, and near 1 the sign of C_Q means little. Q is 2.85783 for ²H, −25.58 for ¹⁷O, 772 for ¹¹⁵In, 107 for ⁷¹Ga and 122 for ⁶⁷Zn, in mb (Pyykkö, Mol. Phys. 116, 1328, 2018), the last good to 8%. The cores are frozen, so their polarisation is left out. The atoms described are any H, any hydroxyl's O, the nearest metal to any H on metal and, where electrons are trapped, the nearby metal or pair of metals whose spheres gain most s electrons in r²SCAN. Beside an H, those must also match the metals that hold the electrons in our DFT code. If that leaves no O or no metal, the most changed one is added, which is that within 4 Å whose 1s level the defect moves most, up or down. In, Ga and Zn count as bonded to O within 2.65, 2.35 and 2.5 Å, and to H within 2.45, 2.2 and 2.25, and H to O within 1.3. Against PySCF's r²SCAN with all electrons in 11 small molecules, the gradients at In, Ga and Zn were on average 10 to 12% too small with the usual potentials, and 2 to 4% with semicore ones, which free the next s and p shells. With either they were about 4% too small at O, and 3% too large at H. In four cells of amorphous InGaZnO₄, semicore potentials raised In's by 10%, Ga's by 9% and Zn's by 4%. No value here is corrected for that. In five defects' cells with the usual potentials, a cutoff of 600 eV or four k-points moved an element's in r²SCAN by under 1% on average. No larger cell was tried, and no second code has repeated a film. Against seven measured couplings of Zn, Ga and O in crystalline oxides and hydroxides, r²SCAN's median miss was 20%, which misses our bar of 15%, LAK's 20% and HSE06's 18%. r²SCAN's were 20 to 26% too small at three Ga, 43% at the one Zn, and up to 17% too large at three O. With semicore potentials, which we tried afterwards, its median miss was 18%. We found none at In or H, or in a film."], "members": [{"member": "cell 1, site 87, In 9 (3 O and 1 H)", "note": "Its form lies over another that a wider search found at its site. Its form is of a sort that in HSE06 is almost never as stable as charge +1, except in Ga-rich films with no In.", "r²SCAN": 197.0, "LAK": 197.0, "HSE06": 206.0}, {"member": "cell 1, site 87, from a later search, In 3 (4 O and 1 H)", "note": "Its form is of a sort that in HSE06 is almost never as stable as charge +1, except in Ga-rich films with no In.", "r²SCAN": 104.0, "LAK": 105.0, "HSE06": 109.0}], "agreement": {"margin": 2.0, "all methods": {"on_each_member's_sign": {"agree": 2, "disagree": 0}, "on_each_pair's_order": {"agree": 1, "disagree": 0}}, "LAK against r²SCAN": {"on_each_member's_sign": {"agree": 2, "disagree": 0}, "on_each_pair's_order": {"agree": 1, "disagree": 0}, "mean_difference": 0.5, "mean_absolute_difference_as_percent_of_the_mean_size": 0.3, "mean_absolute_difference_in_changes_between_members_as_percent_of_their_mean_size": 1.1}, "HSE06 against r²SCAN": {"on_each_member's_sign": {"agree": 2, "disagree": 0}, "on_each_pair's_order": {"agree": 1, "disagree": 0}, "mean_difference": 7.0, "mean_absolute_difference_as_percent_of_the_mean_size": 4.7, "mean_absolute_difference_in_changes_between_members_as_percent_of_their_mean_size": 4.3}}}, {"quantity": "the size of ¹¹⁵In's C_Q at the nearest metal to an H on metal at charge +1, in MHz", "methods_and_checks": ["Plane-wave PAW DFT in VASP 6.6.1, with the potentials In_d, Ga_d_GW, Zn, O and H, at 450 eV, in a periodic amorphous cell of about 72 metal atoms, made self-consistent at the one k-point (¼, ¼, ¼). Each run begins with a rough one in PBEsol, which in a charged cell gives a BRMIX warning, as it starts from neutral atoms. Every run is a single point at a structure that r²SCAN relaxed in our DFT code, in a cell that a learned potential had quenched. A defect's structure is a minimum from a search about one site. It needn't be the lowest there, nor its charge the stable one. The cell has one defect for about 100 O, and a uniform background cancels any charge. Its O are matched to the perfect film's by the least movement, which also names any vacant site, and a distance from the defect is from the nearest of that site and its H. r²SCAN and LAK are meta-GGAs, and HSE06 is a screened hybrid. A quadrupole coupling, as NMR sees it, is C_Q = eQV_zz/h, where V_zz is the largest principal value in size of the electric field gradient at the nucleus, with the atoms at rest and no spin. η is that tensor's asymmetry, from 0 to 1, and near 1 the sign of C_Q means little. Q is 2.85783 for ²H, −25.58 for ¹⁷O, 772 for ¹¹⁵In, 107 for ⁷¹Ga and 122 for ⁶⁷Zn, in mb (Pyykkö, Mol. Phys. 116, 1328, 2018), the last good to 8%. The cores are frozen, so their polarisation is left out. The atoms described are any H, any hydroxyl's O, the nearest metal to any H on metal and, where electrons are trapped, the nearby metal or pair of metals whose spheres gain most s electrons in r²SCAN. Beside an H, those must also match the metals that hold the electrons in our DFT code. If that leaves no O or no metal, the most changed one is added, which is that within 4 Å whose 1s level the defect moves most, up or down. In, Ga and Zn count as bonded to O within 2.65, 2.35 and 2.5 Å, and to H within 2.45, 2.2 and 2.25, and H to O within 1.3. Against PySCF's r²SCAN with all electrons in 11 small molecules, the gradients at In, Ga and Zn were on average 10 to 12% too small with the usual potentials, and 2 to 4% with semicore ones, which free the next s and p shells. With either they were about 4% too small at O, and 3% too large at H. In four cells of amorphous InGaZnO₄, semicore potentials raised In's by 10%, Ga's by 9% and Zn's by 4%. No value here is corrected for that. In five defects' cells with the usual potentials, a cutoff of 600 eV or four k-points moved an element's in r²SCAN by under 1% on average. No larger cell was tried, and no second code has repeated a film. Against seven measured couplings of Zn, Ga and O in crystalline oxides and hydroxides, r²SCAN's median miss was 20%, which misses our bar of 15%, LAK's 20% and HSE06's 18%. r²SCAN's were 20 to 26% too small at three Ga, 43% at the one Zn, and up to 17% too large at three O. With semicore potentials, which we tried afterwards, its median miss was 18%. We found none at In or H, or in a film."], "members": [{"member": "cell 1, site 87, In 9 (3 O and 1 H)", "r²SCAN": 237.0, "LAK": 233.0, "HSE06": 245.0}, {"member": "cell 7, site 80, In 8 (5 O and 1 H)", "r²SCAN": 268.0, "LAK": 266.0, "HSE06": 284.0}], "agreement": {"margin": 2.0, "all methods": {"on_each_member's_sign": {"agree": 2, "disagree": 0}, "on_each_pair's_order": {"agree": 1, "disagree": 0}}, "LAK against r²SCAN": {"on_each_member's_sign": {"agree": 2, "disagree": 0}, "on_each_pair's_order": {"agree": 1, "disagree": 0}, "mean_difference": -3.0, "mean_absolute_difference_as_percent_of_the_mean_size": 1.2, "mean_absolute_difference_in_changes_between_members_as_percent_of_their_mean_size": 6.5}, "HSE06 against r²SCAN": {"on_each_member's_sign": {"agree": 2, "disagree": 0}, "on_each_pair's_order": {"agree": 1, "disagree": 0}, "mean_difference": 12.0, "mean_absolute_difference_as_percent_of_the_mean_size": 4.8, "mean_absolute_difference_in_changes_between_members_as_percent_of_their_mean_size": 25.8}}}, {"quantity": "the size of ⁶⁷Zn's C_Q at a metal with a share of the trapped electrons at charge −1 (with two electrons trapped on metals), in MHz", "methods_and_checks": ["Plane-wave PAW DFT in VASP 6.6.1, with the potentials In_d, Ga_d_GW, Zn, O and H, at 450 eV, in a periodic amorphous cell of about 72 metal atoms, made self-consistent at the one k-point (¼, ¼, ¼). Each run begins with a rough one in PBEsol, which in a charged cell gives a BRMIX warning, as it starts from neutral atoms. Every run is a single point at a structure that r²SCAN relaxed in our DFT code, in a cell that a learned potential had quenched. A defect's structure is a minimum from a search about one site. It needn't be the lowest there, nor its charge the stable one. The cell has one defect for about 100 O, and a uniform background cancels any charge. Its O are matched to the perfect film's by the least movement, which also names any vacant site, and a distance from the defect is from the nearest of that site and its H. r²SCAN and LAK are meta-GGAs, and HSE06 is a screened hybrid. A quadrupole coupling, as NMR sees it, is C_Q = eQV_zz/h, where V_zz is the largest principal value in size of the electric field gradient at the nucleus, with the atoms at rest and no spin. η is that tensor's asymmetry, from 0 to 1, and near 1 the sign of C_Q means little. Q is 2.85783 for ²H, −25.58 for ¹⁷O, 772 for ¹¹⁵In, 107 for ⁷¹Ga and 122 for ⁶⁷Zn, in mb (Pyykkö, Mol. Phys. 116, 1328, 2018), the last good to 8%. The cores are frozen, so their polarisation is left out. The atoms described are any H, any hydroxyl's O, the nearest metal to any H on metal and, where electrons are trapped, the nearby metal or pair of metals whose spheres gain most s electrons in r²SCAN. Beside an H, those must also match the metals that hold the electrons in our DFT code. If that leaves no O or no metal, the most changed one is added, which is that within 4 Å whose 1s level the defect moves most, up or down. In, Ga and Zn count as bonded to O within 2.65, 2.35 and 2.5 Å, and to H within 2.45, 2.2 and 2.25, and H to O within 1.3. Against PySCF's r²SCAN with all electrons in 11 small molecules, the gradients at In, Ga and Zn were on average 10 to 12% too small with the usual potentials, and 2 to 4% with semicore ones, which free the next s and p shells. With either they were about 4% too small at O, and 3% too large at H. In four cells of amorphous InGaZnO₄, semicore potentials raised In's by 10%, Ga's by 9% and Zn's by 4%. No value here is corrected for that. In five defects' cells with the usual potentials, a cutoff of 600 eV or four k-points moved an element's in r²SCAN by under 1% on average. No larger cell was tried, and no second code has repeated a film. Against seven measured couplings of Zn, Ga and O in crystalline oxides and hydroxides, r²SCAN's median miss was 20%, which misses our bar of 15%, LAK's 20% and HSE06's 18%. r²SCAN's were 20 to 26% too small at three Ga, 43% at the one Zn, and up to 17% too large at three O. With semicore potentials, which we tried afterwards, its median miss was 18%. We found none at In or H, or in a film."], "members": [{"member": "cell 1, site 87, Zn 69 (3 O)", "note": "Its form lies over another that a wider search found at its site. Its form is of a sort that in HSE06 is almost never as stable as charge +1, except in Ga-rich films with no In.", "r²SCAN": 13.3, "LAK": 13.0, "HSE06": 13.9}, {"member": "cell 2, site 85, Zn 69 (3 O)", "note": "Its form is shallow in r²SCAN, and may ionise in a larger cell. Its form lies over another that a wider search found at its site. Its form is of a sort that in HSE06 is almost never as stable as charge +1, except in Ga-rich films with no In.", "r²SCAN": 25.2, "LAK": 26.0, "HSE06": 26.2}, {"member": "cell 3, site 142, Zn 71 (3 O)", "note": "Its form is shallow in r²SCAN, and may ionise in a larger cell. Its form lies over another that a wider search found at its site. Its form is of a sort that in HSE06 is almost never as stable as charge +1, except in Ga-rich films with no In.", "r²SCAN": 11.6, "LAK": 12.3, "HSE06": 13.1}, {"member": "cell 4, site 126, Zn 71 (3 O)", "note": "Its form is shallow in r²SCAN, and may ionise in a larger cell. Its form is of a sort that in HSE06 is almost never as stable as charge +1, except in Ga-rich films with no In.", "r²SCAN": 21.2, "LAK": 22.0, "HSE06": 22.8}, {"member": "cell 5, site 165, Zn 58 (2 O)", "note": "Its form leaves a lasting rearrangement of the film. Its form is of a sort that in HSE06 is almost never as stable as charge +1, except in Ga-rich films with no In.", "r²SCAN": 44.9, "LAK": 45.7, "HSE06": 45.9}, {"member": "cell 6, site 122, Zn 60 (2 O)", "note": "Its form is of a sort that in HSE06 is almost never as stable as charge +1, except in Ga-rich films with no In.", "r²SCAN": 43.8, "LAK": 44.6, "HSE06": 44.7}, {"member": "cell 6, site 122, Zn 61 (3 O)", "note": "Its form is of a sort that in HSE06 is almost never as stable as charge +1, except in Ga-rich films with no In.", "r²SCAN": 14.5, "LAK": 14.9, "HSE06": 14.9}, {"member": "cell 6, site 134, Zn 53 (3 O)", "note": "Its form is shallow in r²SCAN, and may ionise in a larger cell. Its form is of a sort that in HSE06 is almost never as stable as charge +1, except in Ga-rich films with no In.", "r²SCAN": 13.1, "LAK": 13.9, "HSE06": 14.0}, {"member": "cell 8, site 108, Zn 60 (2 O)", "note": "Its form lies over another that a wider search found at its site. Its form is of a sort that in HSE06 is almost never as stable as charge +1, except in Ga-rich films with no In.", "r²SCAN": 42.4, "LAK": 43.2, "HSE06": 43.6}, {"member": "cell 8, site 108, from a later search, Zn 71 (3 O)", "note": "Its form is of a sort that in HSE06 is almost never as stable as charge +1, except in Ga-rich films with no In.", "r²SCAN": 15.5, "LAK": 16.2, "HSE06": 16.0}, {"member": "cell 8, site 146, Zn 48 (3 O)", "note": "Its form is shallow in r²SCAN, and may ionise in a larger cell. Its form lies over another that a wider search found at its site. Its form is of a sort that in HSE06 is almost never as stable as charge +1, except in Ga-rich films with no In.", "r²SCAN": 15.3, "LAK": 16.1, "HSE06": 16.2}], "agreement": {"margin": 0.2, "all methods": {"on_each_member's_sign": {"agree": 11, "disagree": 0}, "on_each_pair's_order": {"agree": 53, "disagree": 0, "too_close_to_tell": 2}}, "LAK against r²SCAN": {"on_each_member's_sign": {"agree": 11, "disagree": 0}, "on_each_pair's_order": {"agree": 53, "disagree": 0, "too_close_to_tell": 2}, "mean_difference": 0.645, "mean_absolute_difference_as_percent_of_the_mean_size": 3.0, "mean_absolute_difference_in_changes_between_members_as_percent_of_their_mean_size": 1.9}, "HSE06 against r²SCAN": {"on_each_member's_sign": {"agree": 11, "disagree": 0}, "on_each_pair's_order": {"agree": 53, "disagree": 0, "too_close_to_tell": 2}, "mean_difference": 0.955, "mean_absolute_difference_as_percent_of_the_mean_size": 4.0, "mean_absolute_difference_in_changes_between_members_as_percent_of_their_mean_size": 3.0}}}, {"quantity": "the size of ⁶⁷Zn's C_Q at the nearest metal to an H on metal at charge +1, in MHz", "methods_and_checks": ["Plane-wave PAW DFT in VASP 6.6.1, with the potentials In_d, Ga_d_GW, Zn, O and H, at 450 eV, in a periodic amorphous cell of about 72 metal atoms, made self-consistent at the one k-point (¼, ¼, ¼). Each run begins with a rough one in PBEsol, which in a charged cell gives a BRMIX warning, as it starts from neutral atoms. Every run is a single point at a structure that r²SCAN relaxed in our DFT code, in a cell that a learned potential had quenched. A defect's structure is a minimum from a search about one site. It needn't be the lowest there, nor its charge the stable one. The cell has one defect for about 100 O, and a uniform background cancels any charge. Its O are matched to the perfect film's by the least movement, which also names any vacant site, and a distance from the defect is from the nearest of that site and its H. r²SCAN and LAK are meta-GGAs, and HSE06 is a screened hybrid. A quadrupole coupling, as NMR sees it, is C_Q = eQV_zz/h, where V_zz is the largest principal value in size of the electric field gradient at the nucleus, with the atoms at rest and no spin. η is that tensor's asymmetry, from 0 to 1, and near 1 the sign of C_Q means little. Q is 2.85783 for ²H, −25.58 for ¹⁷O, 772 for ¹¹⁵In, 107 for ⁷¹Ga and 122 for ⁶⁷Zn, in mb (Pyykkö, Mol. Phys. 116, 1328, 2018), the last good to 8%. The cores are frozen, so their polarisation is left out. The atoms described are any H, any hydroxyl's O, the nearest metal to any H on metal and, where electrons are trapped, the nearby metal or pair of metals whose spheres gain most s electrons in r²SCAN. Beside an H, those must also match the metals that hold the electrons in our DFT code. If that leaves no O or no metal, the most changed one is added, which is that within 4 Å whose 1s level the defect moves most, up or down. In, Ga and Zn count as bonded to O within 2.65, 2.35 and 2.5 Å, and to H within 2.45, 2.2 and 2.25, and H to O within 1.3. Against PySCF's r²SCAN with all electrons in 11 small molecules, the gradients at In, Ga and Zn were on average 10 to 12% too small with the usual potentials, and 2 to 4% with semicore ones, which free the next s and p shells. With either they were about 4% too small at O, and 3% too large at H. In four cells of amorphous InGaZnO₄, semicore potentials raised In's by 10%, Ga's by 9% and Zn's by 4%. No value here is corrected for that. In five defects' cells with the usual potentials, a cutoff of 600 eV or four k-points moved an element's in r²SCAN by under 1% on average. No larger cell was tried, and no second code has repeated a film. Against seven measured couplings of Zn, Ga and O in crystalline oxides and hydroxides, r²SCAN's median miss was 20%, which misses our bar of 15%, LAK's 20% and HSE06's 18%. r²SCAN's were 20 to 26% too small at three Ga, 43% at the one Zn, and up to 17% too large at three O. With semicore potentials, which we tried afterwards, its median miss was 18%. We found none at In or H, or in a film."], "members": [{"member": "cell 2, site 167, Zn 64 (3 O and 1 H)", "r²SCAN": 20.4, "LAK": 20.7, "HSE06": 21.1}, {"member": "cell 4, site 126, Zn 67 (3 O and 1 H)", "r²SCAN": 17.9, "LAK": 18.4, "HSE06": 18.8}, {"member": "cell 8, site 108, Zn 60 (3 O and 1 H)", "r²SCAN": 22.0, "LAK": 22.4, "HSE06": 22.7}, {"member": "cell 8, site 146, Zn 48 (3 O and 1 H)", "r²SCAN": 23.0, "LAK": 23.5, "HSE06": 23.5}], "agreement": {"margin": 0.2, "all methods": {"on_each_member's_sign": {"agree": 4, "disagree": 0}, "on_each_pair's_order": {"agree": 6, "disagree": 0}}, "LAK against r²SCAN": {"on_each_member's_sign": {"agree": 4, "disagree": 0}, "on_each_pair's_order": {"agree": 6, "disagree": 0}, "mean_difference": 0.425, "mean_absolute_difference_as_percent_of_the_mean_size": 2.0, "mean_absolute_difference_in_changes_between_members_as_percent_of_their_mean_size": 4.1}, "HSE06 against r²SCAN": {"on_each_member's_sign": {"agree": 4, "disagree": 0}, "on_each_pair's_order": {"agree": 6, "disagree": 0}, "mean_difference": 0.7, "mean_absolute_difference_as_percent_of_the_mean_size": 3.4, "mean_absolute_difference_in_changes_between_members_as_percent_of_their_mean_size": 7.1}}}]}